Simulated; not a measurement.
{"material": "Ag in Ta at 400 K", "family": "solutes at the grain boundaries of liners, plugs and other chip metals", "design": {"metal": "Ta", "solute": "Ag", "kelvin": 400}, "subject": "A solute's segregation to high-angle grain boundaries of a metal", "method": "The DFT code: r²SCAN with PAW at 420 eV and Gaussian smearing of 0.2 eV, extrapolated to none, with spin where the host is Co, and a starting spin on solutes that may keep one. One solute lies in a crystal of 96 to 128 atoms, or at one of three high-angle boundaries in a periodic bicrystal of 80 to 112. The learned potential PET-OMat (or PET-MAD, for Ti, and for O and F in Co, Mo and W) picks up to four sites at each, and DFT relaxes them. The boundaries' widths, the harmonic vibrations and the thermal expansion come from such a potential. White and Coghlan's isotherm combines the sites. Each energy is corrected, from DFT's stress, for the strain that the cell would release if the grain could swell or the boundary widen. The boundary's stiffness is the potential's.", "check_against_measurements": {"summary": "No usable free energy of one solute was found measured in any of these metals, so the checks are on others. On fourteen pairs in Cu, Ni, Al, Pt and Nb, the change between two solutes was 0.28 eV off, against 0.46 for predicting no change, and on ten in Fe it was 0.55 against 0.35, mostly since P and S were 1.1 and 0.7 eV too strong, with nearly every large change in the right direction. The measured values were about 0.6 of ours, so the error grows with the strength. Four pairs in hcp metals were checked, which is too few for a verdict. Ca and Y in Mg (−0.37 and −0.25 eV) were near the −0.32 and −0.27 that we derived from single boundaries' profiles (Mouhib 2024, whose own value from the peak is about −0.16, and Robson 2016). Co and Cr in Zr were too strong by 1.2 and 0.5 eV, against tracer diffusion's −0.07 and 0 (Corvalán Moya 2007), and the cause is unchecked. In an as-grown Ru film, which needn't be at equilibrium, one impurity that segregates in our calculation wasn't enriched at the boundaries (Wang and co-workers). Nothing checks the deepest site or the added volume, and the clean boundaries' energies, which the reports print, failed a check against hot metals, by threefold in W and Mo.", "properties": {"free energy of segregation to the boundaries": {"bar": "unchecked", "least_change_taken_as_resolved": "0.7 eV"}}, "failed": {"a clean boundary's energy": "an error in a change of 0.60 in the logarithm, against a bar of 0.30 and 0.50 for predicting no change"}}, "limits": "Three ordered boundaries stand for a polycrystal's. The sites fill independently, so solutes neither attract nor repel one another, beyond their own images 5 to 10 Å away. Whether the solute would dissolve or precipitate isn't tested. A site is set aside if the boundary rebuilds around it and stays so without the solute. In the small cell one grain can slide about 1 Å towards a solute. Such sites are kept, and their number is rough. A solute with no preference comes out near −0.05 eV, since the sites that are counted can make several monolayers. The boundaries in Ti, hcp Co and Au include twins or other boundaries of low energy, since some that are more general rebuild in the potential. r²SCAN in the DFT code gives hcp Co a fault of −75 mJ/m², against a measured 27 (Korner 1983), and magnetises Pd, which is held nonmagnetic here. The causes are unchecked. A solute with spin starts from one state in each cell, and no lower one is sought. In test cells of non-magnetic metals, of which only Cu's had a grain boundary, other starts lowered none by more than 0.13 eV, except Co in Au (0.7 eV). At the twist boundaries of Ti and hcp Co, the k-mesh lacks some of the cell's symmetry along its long axis, which the DFT code may warn of. The effect wasn't measured.", "values": [{"property": "volume that one dissolved atom adds", "value": -1.302, "unit": "Å³"}, {"property": "free energy of segregation to the boundaries", "value": -0.47, "unit": "eV"}, {"property": "segregation energy at the deepest site that was calculated", "value": -0.411, "unit": "eV"}], "free_energy_of_segregation_eV_by_kelvin": {"400": -0.47, "500": -0.496, "600": -0.526, "700": -0.558, "800": -0.593, "900": -0.628}, "report": "Ta is bcc here, with a = 3.305 Å and a bulk modulus of 202 GPa.\nIn the grain, Ag (in place of one Ta, 14 neighbours at 2.91–3.32 Å and the next at 4.66) changes the volume by -1.30 Å³, or -7% of one Ta atom's. The learned potential PET-OMat relaxed that cell, and r²SCAN relaxed it further.\nThe energy to move one Ag from the grain to each site, without vibrations, so that a negative one attracts it. The learned potential PET-OMat picked and first relaxed these sites, and r²SCAN in the DFT code relaxed them further wherever its forces asked for that. A site's number names a place in that clean boundary, and is the same for every solute in this metal. Its count can take in other sites that are nearly alike.\n  Σ11(332) tilt, clean 1.24 J/m² at 0 K:\n    -0.36 eV, counted as 7.8 sites/nm² (in place of one Ta, with the grains slid, 12 neighbours at 2.69–3.23 Å and the next at 4.39)\n    +0.01 eV, counted as 15.6 sites/nm² (in place of one Ta, with the grains slid, 14 neighbours at 2.88–3.47 Å and the next at 4.14)\n  Σ5(310) tilt, clean 1.55 J/m² at 0 K:\n    -0.20 eV, counted as 11.6 sites/nm² (in place of one Ta, 0.1 Å from site 2, 13 neighbours at 2.72–3.68 Å and the next at 4.47)\n    -0.19 eV, counted as 11.6 sites/nm² (in place of one Ta, 0.3 Å from site 1, with like sites only 2.94 Å apart, 10 neighbours at 2.69–3.30 Å and the next at 3.56)\n    -0.00 eV, counted as 11.6 sites/nm² (in place of one Ta, 0.1 Å from site 3, 13 neighbours at 2.82–3.43 Å and the next at 3.94)\n  Σ5(210) tilt, clean 1.50 J/m² at 0 K:\n    -0.41 eV, counted as 4.1 sites/nm² (in place of one Ta, 0.0 Å from site 2, 12 neighbours at 2.75–3.24 Å and the next at 4.41)\n    -0.40 eV, counted as 4.1 sites/nm² (in place of one Ta, 0.1 Å from site 3, with like sites only 2.63 Å apart, 12 neighbours at 2.66–3.24 Å and the next at 4.30)\n    -0.36 eV, counted as 4.1 sites/nm² (in place of one Ta, 0.1 Å from site 3, with like sites only 2.63 Å apart, 12 neighbours at 2.65–3.23 Å and the next at 4.30)\n    Sites set aside, since the metal stayed rebuilt in the potential once the solute was gone: 1.\nTo the three boundaries together, at 400 K and a quarter of a monolayer, the free energy of segregation is -0.47 eV. It would be -0.35 without the vibrations and thermal expansion, which are the learned potential's, on the structures that it relaxed.", "cells": [{"cell": "clean grain", "k_mesh": [4, 4, 4], "energy_eV": -1272872.4726593425, "stress_GPa": [[-0.051, 0.0, -0.0], [0.0, -0.051, 0.0], [-0.0, 0.0, -0.051]], "total_site_moment_bohr_magnetons": 0.0, "start_made_by": "the ideal lattice", "start_angstrom": {"symbols": ["Ta", "Ta", "Ta", "Ta", "Ta", "Ta", "Ta", "Ta", "Ta", "Ta", "Ta", "Ta", "Ta", "Ta", "Ta", "Ta", "Ta", "Ta", "Ta", "Ta", "Ta", "Ta", "Ta", "Ta", "Ta", "Ta", "Ta", "Ta", "Ta", "Ta", "Ta", "Ta", "Ta", "Ta", "Ta", "Ta", "Ta", "Ta", "Ta", "Ta", "Ta", "Ta", "Ta", "Ta", "Ta", "Ta", "Ta", "Ta", "Ta", "Ta", "Ta", "Ta", "Ta", "Ta", "Ta", "Ta", "Ta", "Ta", "Ta", "Ta", "Ta", "Ta", "Ta", "Ta", "Ta", "Ta", "Ta", "Ta", "Ta", "Ta", "Ta", "Ta", "Ta", "Ta", "Ta", "Ta", "Ta", "Ta", "Ta", "Ta", "Ta", "Ta", "Ta", "Ta", "Ta", "Ta", "Ta", "Ta", "Ta", "Ta", "Ta", "Ta", "Ta", "Ta", "Ta", "Ta", "Ta", "Ta", "Ta", "Ta", "Ta", "Ta", "Ta", "Ta", "Ta", "Ta", "Ta", "Ta", "Ta", "Ta", "Ta", "Ta", "Ta", "Ta", "Ta", "Ta", "Ta", "Ta", "Ta", "Ta", "Ta", "Ta", "Ta", "Ta", "Ta", "Ta", "Ta", "Ta"], "cell": [[13.2208, 0.0, 0.0], [0.0, 13.2208, 0.0], [0.0, 0.0, 13.2208]], "positions": [[0.0, 0.0, 0.0], [1.6526, 1.6526, 1.6526], [0.0, 0.0, 3.3052], [1.6526, 1.6526, 4.9578], [0.0, 0.0, 6.6104], [1.6526, 1.6526, 8.263], [0.0, 0.0, 9.9156], [1.6526, 1.6526, 11.5682], [0.0, 3.3052, 0.0], [1.6526, 4.9578, 1.6526], [0.0, 3.3052, 3.3052], [1.6526, 4.9578, 4.9578], [0.0, 3.3052, 6.6104], [1.6526, 4.9578, 8.263], [0.0, 3.3052, 9.9156], [1.6526, 4.9578, 11.5682], [0.0, 6.6104, 0.0], [1.6526, 8.263, 1.6526], [0.0, 6.6104, 3.3052], [1.6526, 8.263, 4.9578], [0.0, 6.6104, 6.6104], [1.6526, 8.263, 8.263], [0.0, 6.6104, 9.9156], [1.6526, 8.263, 11.5682], [0.0, 9.9156, 0.0], [1.6526, 11.5682, 1.6526], [0.0, 9.9156, 3.3052], [1.6526, 11.5682, 4.9578], [0.0, 9.9156, 6.6104], [1.6526, 11.5682, 8.263], [0.0, 9.9156, 9.9156], [1.6526, 11.5682, 11.5682], [3.3052, 0.0, 0.0], [4.9578, 1.6526, 1.6526], [3.3052, 0.0, 3.3052], [4.9578, 1.6526, 4.9578], [3.3052, 0.0, 6.6104], [4.9578, 1.6526, 8.263], [3.3052, 0.0, 9.9156], [4.9578, 1.6526, 11.5682], [3.3052, 3.3052, 0.0], [4.9578, 4.9578, 1.6526], [3.3052, 3.3052, 3.3052], [4.9578, 4.9578, 4.9578], [3.3052, 3.3052, 6.6104], [4.9578, 4.9578, 8.263], [3.3052, 3.3052, 9.9156], [4.9578, 4.9578, 11.5682], [3.3052, 6.6104, 0.0], [4.9578, 8.263, 1.6526], [3.3052, 6.6104, 3.3052], [4.9578, 8.263, 4.9578], [3.3052, 6.6104, 6.6104], [4.9578, 8.263, 8.263], [3.3052, 6.6104, 9.9156], [4.9578, 8.263, 11.5682], [3.3052, 9.9156, 0.0], [4.9578, 11.5682, 1.6526], [3.3052, 9.9156, 3.3052], [4.9578, 11.5682, 4.9578], [3.3052, 9.9156, 6.6104], [4.9578, 11.5682, 8.263], [3.3052, 9.9156, 9.9156], [4.9578, 11.5682, 11.5682], [6.6104, 0.0, 0.0], [8.263, 1.6526, 1.6526], [6.6104, 0.0, 3.3052], [8.263, 1.6526, 4.9578], [6.6104, 0.0, 6.6104], [8.263, 1.6526, 8.263], [6.6104, 0.0, 9.9156], [8.263, 1.6526, 11.5682], [6.6104, 3.3052, 0.0], [8.263, 4.9578, 1.6526], [6.6104, 3.3052, 3.3052], [8.263, 4.9578, 4.9578], [6.6104, 3.3052, 6.6104], [8.263, 4.9578, 8.263], [6.6104, 3.3052, 9.9156], [8.263, 4.9578, 11.5682], [6.6104, 6.6104, 0.0], [8.263, 8.263, 1.6526], [6.6104, 6.6104, 3.3052], [8.263, 8.263, 4.9578], [6.6104, 6.6104, 6.6104], [8.263, 8.263, 8.263], [6.6104, 6.6104, 9.9156], [8.263, 8.263, 11.5682], [6.6104, 9.9156, 0.0], [8.263, 11.5682, 1.6526], [6.6104, 9.9156, 3.3052], [8.263, 11.5682, 4.9578], [6.6104, 9.9156, 6.6104], [8.263, 11.5682, 8.263], [6.6104, 9.9156, 9.9156], [8.263, 11.5682, 11.5682], [9.9156, 0.0, 0.0], [11.5682, 1.6526, 1.6526], [9.9156, 0.0, 3.3052], [11.5682, 1.6526, 4.9578], [9.9156, 0.0, 6.6104], [11.5682, 1.6526, 8.263], [9.9156, 0.0, 9.9156], [11.5682, 1.6526, 11.5682], [9.9156, 3.3052, 0.0], [11.5682, 4.9578, 1.6526], [9.9156, 3.3052, 3.3052], [11.5682, 4.9578, 4.9578], [9.9156, 3.3052, 6.6104], [11.5682, 4.9578, 8.263], [9.9156, 3.3052, 9.9156], [11.5682, 4.9578, 11.5682], [9.9156, 6.6104, 0.0], [11.5682, 8.263, 1.6526], [9.9156, 6.6104, 3.3052], [11.5682, 8.263, 4.9578], [9.9156, 6.6104, 6.6104], [11.5682, 8.263, 8.263], [9.9156, 6.6104, 9.9156], [11.5682, 8.263, 11.5682], [9.9156, 9.9156, 0.0], [11.5682, 11.5682, 1.6526], [9.9156, 9.9156, 3.3052], [11.5682, 11.5682, 4.9578], [9.9156, 9.9156, 6.6104], [11.5682, 11.5682, 8.263], [9.9156, 9.9156, 9.9156], [11.5682, 11.5682, 11.5682]]}, "relaxed_by_dft_angstrom": {"symbols": ["Ta", "Ta", "Ta", "Ta", "Ta", "Ta", "Ta", "Ta", "Ta", "Ta", "Ta", "Ta", "Ta", "Ta", "Ta", "Ta", "Ta", "Ta", "Ta", "Ta", "Ta", "Ta", "Ta", "Ta", "Ta", "Ta", "Ta", "Ta", "Ta", "Ta", "Ta", "Ta", "Ta", "Ta", "Ta", "Ta", "Ta", "Ta", "Ta", "Ta", "Ta", "Ta", "Ta", "Ta", "Ta", "Ta", "Ta", "Ta", "Ta", "Ta", "Ta", "Ta", "Ta", "Ta", "Ta", "Ta", "Ta", "Ta", "Ta", "Ta", "Ta", "Ta", "Ta", "Ta", "Ta", "Ta", "Ta", "Ta", "Ta", "Ta", "Ta", "Ta", "Ta", "Ta", "Ta", "Ta", "Ta", "Ta", "Ta", "Ta", "Ta", "Ta", "Ta", "Ta", "Ta", "Ta", "Ta", "Ta", "Ta", "Ta", "Ta", "Ta", "Ta", "Ta", "Ta", "Ta", "Ta", "Ta", "Ta", "Ta", "Ta", "Ta", "Ta", "Ta", "Ta", "Ta", "Ta", "Ta", "Ta", "Ta", "Ta", "Ta", "Ta", "Ta", "Ta", "Ta", "Ta", "Ta", "Ta", "Ta", "Ta", "Ta", "Ta", "Ta", "Ta", "Ta", "Ta", "Ta"], "cell": [[13.2208, 0.0, 0.0], [0.0, 13.2208, 0.0], [0.0, 0.0, 13.2208]], "positions": [[-0.0, -0.0, -0.0], [1.6526, 1.6526, 1.6526], [-0.0, -0.0, 3.3052], [1.6526, 1.6526, 4.9578], [-0.0, -0.0, 6.6104], [1.6526, 1.6526, 8.263], [-0.0, -0.0, 9.9156], [1.6526, 1.6526, 11.5682], [-0.0, 3.3052, -0.0], [1.6526, 4.9578, 1.6526], [-0.0, 3.3052, 3.3052], [1.6526, 4.9578, 4.9578], [-0.0, 3.3052, 6.6104], [1.6526, 4.9578, 8.263], [-0.0, 3.3052, 9.9156], [1.6526, 4.9578, 11.5682], [-0.0, 6.6104, -0.0], [1.6526, 8.263, 1.6526], [-0.0, 6.6104, 3.3052], [1.6526, 8.263, 4.9578], [-0.0, 6.6104, 6.6104], [1.6526, 8.263, 8.263], [-0.0, 6.6104, 9.9156], [1.6526, 8.263, 11.5682], [-0.0, 9.9156, -0.0], [1.6526, 11.5682, 1.6526], [-0.0, 9.9156, 3.3052], [1.6526, 11.5682, 4.9578], [-0.0, 9.9156, 6.6104], [1.6526, 11.5682, 8.263], [-0.0, 9.9156, 9.9156], [1.6526, 11.5682, 11.5682], [3.3052, -0.0, -0.0], [4.9578, 1.6526, 1.6526], [3.3052, -0.0, 3.3052], [4.9578, 1.6526, 4.9578], [3.3052, -0.0, 6.6104], [4.9578, 1.6526, 8.263], [3.3052, -0.0, 9.9156], [4.9578, 1.6526, 11.5682], [3.3052, 3.3052, -0.0], [4.9578, 4.9578, 1.6526], [3.3052, 3.3052, 3.3052], [4.9578, 4.9578, 4.9578], [3.3052, 3.3052, 6.6104], [4.9578, 4.9578, 8.263], [3.3052, 3.3052, 9.9156], [4.9578, 4.9578, 11.5682], [3.3052, 6.6104, -0.0], [4.9578, 8.263, 1.6526], [3.3052, 6.6104, 3.3052], [4.9578, 8.263, 4.9578], [3.3052, 6.6104, 6.6104], [4.9578, 8.263, 8.263], [3.3052, 6.6104, 9.9156], [4.9578, 8.263, 11.5682], [3.3052, 9.9156, -0.0], [4.9578, 11.5682, 1.6526], [3.3052, 9.9156, 3.3052], [4.9578, 11.5682, 4.9578], [3.3052, 9.9156, 6.6104], [4.9578, 11.5682, 8.263], [3.3052, 9.9156, 9.9156], [4.9578, 11.5682, 11.5682], [6.6104, -0.0, -0.0], [8.263, 1.6526, 1.6526], [6.6104, -0.0, 3.3052], [8.263, 1.6526, 4.9578], [6.6104, -0.0, 6.6104], [8.263, 1.6526, 8.263], [6.6104, -0.0, 9.9156], [8.263, 1.6526, 11.5682], [6.6104, 3.3052, -0.0], [8.263, 4.9578, 1.6526], [6.6104, 3.3052, 3.3052], [8.263, 4.9578, 4.9578], [6.6104, 3.3052, 6.6104], [8.263, 4.9578, 8.263], [6.6104, 3.3052, 9.9156], [8.263, 4.9578, 11.5682], [6.6104, 6.6104, -0.0], [8.263, 8.263, 1.6526], [6.6104, 6.6104, 3.3052], [8.263, 8.263, 4.9578], [6.6104, 6.6104, 6.6104], [8.263, 8.263, 8.263], [6.6104, 6.6104, 9.9156], [8.263, 8.263, 11.5682], [6.6104, 9.9156, -0.0], [8.263, 11.5682, 1.6526], [6.6104, 9.9156, 3.3052], [8.263, 11.5682, 4.9578], [6.6104, 9.9156, 6.6104], [8.263, 11.5682, 8.263], [6.6104, 9.9156, 9.9156], [8.263, 11.5682, 11.5682], [9.9156, -0.0, -0.0], [11.5682, 1.6526, 1.6526], [9.9156, -0.0, 3.3052], [11.5682, 1.6526, 4.9578], [9.9156, -0.0, 6.6104], [11.5682, 1.6526, 8.263], [9.9156, -0.0, 9.9156], [11.5682, 1.6526, 11.5682], [9.9156, 3.3052, -0.0], [11.5682, 4.9578, 1.6526], [9.9156, 3.3052, 3.3052], [11.5682, 4.9578, 4.9578], [9.9156, 3.3052, 6.6104], [11.5682, 4.9578, 8.263], [9.9156, 3.3052, 9.9156], [11.5682, 4.9578, 11.5682], [9.9156, 6.6104, -0.0], [11.5682, 8.263, 1.6526], [9.9156, 6.6104, 3.3052], [11.5682, 8.263, 4.9578], [9.9156, 6.6104, 6.6104], [11.5682, 8.263, 8.263], [9.9156, 6.6104, 9.9156], [11.5682, 8.263, 11.5682], [9.9156, 9.9156, -0.0], [11.5682, 11.5682, 1.6526], [9.9156, 9.9156, 3.3052], [11.5682, 11.5682, 4.9578], [9.9156, 9.9156, 6.6104], [11.5682, 11.5682, 8.263], [9.9156, 9.9156, 9.9156], [11.5682, 11.5682, 11.5682]]}}, {"cell": "grain with one Ag", "site": "in place of one Ta, 14 neighbours at 2.91–3.32 Å and the next at 4.66", "energy_from_the_grain_eV": 0.0, "k_mesh": [4, 4, 4], "energy_eV": -1270531.3052895695, "stress_GPa": [[0.063, -0.0, -0.0], [-0.0, 0.063, -0.0], [-0.0, -0.0, 0.063]], "total_site_moment_bohr_magnetons": 0.0, "start_made_by": "relaxation in the learned potential PET-OMat", "start_angstrom": {"symbols": ["Ag", "Ta", "Ta", "Ta", "Ta", "Ta", "Ta", "Ta", "Ta", "Ta", "Ta", "Ta", "Ta", "Ta", "Ta", "Ta", "Ta", "Ta", "Ta", "Ta", "Ta", "Ta", "Ta", "Ta", "Ta", "Ta", "Ta", "Ta", "Ta", "Ta", "Ta", "Ta", "Ta", "Ta", "Ta", "Ta", "Ta", "Ta", "Ta", "Ta", "Ta", "Ta", "Ta", "Ta", "Ta", "Ta", "Ta", "Ta", "Ta", "Ta", "Ta", "Ta", "Ta", "Ta", "Ta", "Ta", "Ta", "Ta", "Ta", "Ta", "Ta", "Ta", "Ta", "Ta", "Ta", "Ta", "Ta", "Ta", "Ta", "Ta", "Ta", "Ta", "Ta", "Ta", "Ta", "Ta", "Ta", "Ta", "Ta", "Ta", "Ta", "Ta", "Ta", "Ta", "Ta", "Ta", "Ta", "Ta", "Ta", "Ta", "Ta", "Ta", "Ta", "Ta", "Ta", "Ta", "Ta", "Ta", "Ta", "Ta", "Ta", "Ta", "Ta", "Ta", "Ta", "Ta", "Ta", "Ta", "Ta", "Ta", "Ta", "Ta", "Ta", "Ta", "Ta", "Ta", "Ta", "Ta", "Ta", "Ta", "Ta", "Ta", "Ta", "Ta", "Ta", "Ta", "Ta", "Ta"], "cell": [[13.2208, 0.0, 0.0], [0.0, 13.2208, 0.0], [0.0, 0.0, 13.2208]], "positions": [[0.000457, 0.001355, 0.004553], [1.673437, 1.674335, 1.677533], [0.000457, 0.001355, 3.332315], [1.650984, 1.651882, 4.946395], [0.000457, 0.001355, 6.614953], [1.650984, 1.651882, 8.283511], [0.000457, 0.001355, 9.89759], [1.673437, 1.674335, 11.552373], [0.000457, 3.329118, 0.004553], [1.650984, 4.943197, 1.65508], [0.000457, 3.304431, 3.307629], [1.652342, 4.963737, 4.966935], [0.000457, 3.301012, 6.614953], [1.652342, 4.963737, 8.262971], [0.000457, 3.304431, 9.922277], [1.650984, 4.943197, 11.574826], [0.000457, 6.611755, 0.004553], [1.650984, 8.280314, 1.65508], [0.000457, 6.611755, 3.304209], [1.652342, 8.259773, 4.966935], [0.000457, 6.611755, 6.614953], [1.652342, 8.259773, 8.262971], [0.000457, 6.611755, 9.925696], [1.650984, 8.280314, 11.574826], [0.000457, 9.894393, 0.004553], [1.673437, 11.549176, 1.677533], [0.000457, 9.919079, 3.307629], [1.650984, 11.571628, 4.946395], [0.000457, 9.922499, 6.614953], [1.650984, 11.571628, 8.283511], [0.000457, 9.919079, 9.922277], [1.673437, 11.549176, 11.552373], [3.32822, 0.001355, 0.004553], [4.942299, 1.651882, 1.65508], [3.303533, 0.001355, 3.307629], [4.962839, 1.65324, 4.966935], [3.300114, 0.001355, 6.614953], [4.962839, 1.65324, 8.262971], [3.303533, 0.001355, 9.922277], [4.942299, 1.651882, 11.574826], [3.303533, 3.304431, 0.004553], [4.962839, 4.963737, 1.656437], [3.311035, 3.311933, 3.31513], [4.958227, 4.959125, 4.962322], [3.29996, 3.300858, 6.614953], [4.958227, 4.959125, 8.267583], [3.311035, 3.311933, 9.914775], [4.962839, 4.963737, 11.573469], [3.300114, 6.611755, 0.004553], [4.962839, 8.259773, 1.656437], [3.29996, 6.611755, 3.304055], [4.958227, 8.264386, 4.962322], [3.308898, 6.611755, 6.614953], [4.958227, 8.264386, 8.267583], [3.29996, 6.611755, 9.92585], [4.962839, 8.259773, 11.573469], [3.303533, 9.919079, 0.004553], [4.942299, 11.571628, 1.65508], [3.311035, 9.911578, 3.31513], [4.962839, 11.570271, 4.966935], [3.29996, 9.922653, 6.614953], [4.962839, 11.570271, 8.262971], [3.311035, 9.911578, 9.914775], [4.942299, 11.571628, 11.574826], [6.610857, 0.001355, 0.004553], [8.279415, 1.651882, 1.65508], [6.610857, 0.001355, 3.304209], [8.258875, 1.65324, 4.966935], [6.610857, 0.001355, 6.614953], [8.258875, 1.65324, 8.262971], [6.610857, 0.001355, 9.925696], [8.279415, 1.651882, 11.574826], [6.610857, 3.301012, 0.004553], [8.258875, 4.963737, 1.656437], [6.610857, 3.300858, 3.304055], [8.263488, 4.959125, 4.962322], [6.610857, 3.309796, 6.614953], [8.263488, 4.959125, 8.267583], [6.610857, 3.300858, 9.92585], [8.258875, 4.963737, 11.573469], [6.610857, 6.611755, 0.004553], [8.258875, 8.259773, 1.656437], [6.610857, 6.611755, 3.312994], [8.263488, 8.264386, 4.962322], [6.610857, 6.611755, 6.614953], [8.263488, 8.264386, 8.267583], [6.610857, 6.611755, 9.916912], [8.258875, 8.259773, 11.573469], [6.610857, 9.922499, 0.004553], [8.279415, 11.571628, 1.65508], [6.610857, 9.922653, 3.304055], [8.258875, 11.570271, 4.966935], [6.610857, 9.913714, 6.614953], [8.258875, 11.570271, 8.262971], [6.610857, 9.922653, 9.92585], [8.279415, 11.571628, 11.574826], [9.893495, 0.001355, 0.004553], [11.548277, 1.674335, 1.677533], [9.918181, 0.001355, 3.307629], [11.57073, 1.651882, 4.946395], [9.921601, 0.001355, 6.614953], [11.57073, 1.651882, 8.283511], [9.918181, 0.001355, 9.922277], [11.548277, 1.674335, 11.552373], [9.918181, 3.304431, 0.004553], [11.57073, 4.943197, 1.65508], [9.91068, 3.311933, 3.31513], [11.569373, 4.963737, 4.966935], [9.921755, 3.300858, 6.614953], [11.569373, 4.963737, 8.262971], [9.91068, 3.311933, 9.914775], [11.57073, 4.943197, 11.574826], [9.921601, 6.611755, 0.004553], [11.57073, 8.280314, 1.65508], [9.921755, 6.611755, 3.304055], [11.569373, 8.259773, 4.966935], [9.912816, 6.611755, 6.614953], [11.569373, 8.259773, 8.262971], [9.921755, 6.611755, 9.92585], [11.57073, 8.280314, 11.574826], [9.918181, 9.919079, 0.004553], [11.548277, 11.549176, 1.677533], [9.91068, 9.911578, 3.31513], [11.57073, 11.571628, 4.946395], [9.921755, 9.922653, 6.614953], [11.57073, 11.571628, 8.283511], [9.91068, 9.911578, 9.914775], [11.548277, 11.549176, 11.552373]]}, "relaxed_by_dft_angstrom": {"symbols": ["Ag", "Ta", "Ta", "Ta", "Ta", "Ta", "Ta", "Ta", "Ta", "Ta", "Ta", "Ta", "Ta", "Ta", "Ta", "Ta", "Ta", "Ta", "Ta", "Ta", "Ta", "Ta", "Ta", "Ta", "Ta", "Ta", "Ta", "Ta", "Ta", "Ta", "Ta", "Ta", "Ta", "Ta", "Ta", "Ta", "Ta", "Ta", "Ta", "Ta", "Ta", "Ta", "Ta", "Ta", "Ta", "Ta", "Ta", "Ta", "Ta", "Ta", "Ta", "Ta", "Ta", "Ta", "Ta", "Ta", "Ta", "Ta", "Ta", "Ta", "Ta", "Ta", "Ta", "Ta", "Ta", "Ta", "Ta", "Ta", "Ta", "Ta", "Ta", "Ta", "Ta", "Ta", "Ta", "Ta", "Ta", "Ta", "Ta", "Ta", "Ta", "Ta", "Ta", "Ta", "Ta", "Ta", "Ta", "Ta", "Ta", "Ta", "Ta", "Ta", "Ta", "Ta", "Ta", "Ta", "Ta", "Ta", "Ta", "Ta", "Ta", "Ta", "Ta", "Ta", "Ta", "Ta", "Ta", "Ta", "Ta", "Ta", "Ta", "Ta", "Ta", "Ta", "Ta", "Ta", "Ta", "Ta", "Ta", "Ta", "Ta", "Ta", "Ta", "Ta", "Ta", "Ta", "Ta", "Ta"], "cell": [[13.2208, 0.0, 0.0], [0.0, 13.2208, 0.0], [0.0, 0.0, 13.2208]], "positions": [[0.000457, 0.001355, 0.004553], [1.680638, 1.681536, 1.684734], [0.000457, 0.001355, 3.326422], [1.648897, 1.649795, 4.952547], [0.000457, 0.001355, 6.614953], [1.648897, 1.649795, 8.277359], [0.000457, 0.001355, 9.903484], [1.680638, 1.681536, 11.545172], [0.000457, 3.323224, 0.004553], [1.648897, 4.949349, 1.652993], [0.000457, 3.299192, 3.30239], [1.651773, 4.959566, 4.962764], [0.000457, 3.306398, 6.614953], [1.651773, 4.959566, 8.267142], [0.000457, 3.299192, 9.927516], [1.648897, 4.949349, 11.576913], [0.000457, 6.611755, 0.004553], [1.648897, 8.274161, 1.652993], [0.000457, 6.611755, 3.309596], [1.651773, 8.263944, 4.962764], [0.000457, 6.611755, 6.614953], [1.651773, 8.263944, 8.267142], [0.000457, 6.611755, 9.92031], [1.648897, 8.274161, 11.576913], [0.000457, 9.900287, 0.004553], [1.680638, 11.541974, 1.684734], [0.000457, 9.924318, 3.30239], [1.648897, 11.573715, 4.952547], [0.000457, 9.917112, 6.614953], [1.648897, 11.573715, 8.277359], [0.000457, 9.924318, 9.927516], [1.680638, 11.541974, 11.545172], [3.322326, 0.001355, 0.004553], [4.948451, 1.649795, 1.652993], [3.298294, 0.001355, 3.30239], [4.958668, 1.652671, 4.962764], [3.3055, 0.001355, 6.614953], [4.958668, 1.652671, 8.267142], [3.298294, 0.001355, 9.927516], [4.948451, 1.649795, 11.576913], [3.298294, 3.299192, 0.004553], [4.958668, 4.959566, 1.655869], [3.31007, 3.310968, 3.314166], [4.959531, 4.960429, 4.963627], [3.299271, 3.300169, 6.614953], [4.959531, 4.960429, 8.266279], [3.31007, 3.310968, 9.91574], [4.958668, 4.959566, 11.574037], [3.3055, 6.611755, 0.004553], [4.958668, 8.263944, 1.655869], [3.299271, 6.611755, 3.303366], [4.959531, 8.263081, 4.963627], [3.306718, 6.611755, 6.614953], [4.959531, 8.263081, 8.266279], [3.299271, 6.611755, 9.926539], [4.958668, 8.263944, 11.574037], [3.298294, 9.924318, 0.004553], [4.948451, 11.573715, 1.652993], [3.31007, 9.912542, 3.314166], [4.958668, 11.570839, 4.962764], [3.299271, 9.923342, 6.614953], [4.958668, 11.570839, 8.267142], [3.31007, 9.912542, 9.91574], [4.948451, 11.573715, 11.576913], [6.610857, 0.001355, 0.004553], [8.273263, 1.649795, 1.652993], [6.610857, 0.001355, 3.309596], [8.263046, 1.652671, 4.962764], [6.610857, 0.001355, 6.614953], [8.263046, 1.652671, 8.267142], [6.610857, 0.001355, 9.92031], [8.273263, 1.649795, 11.576913], [6.610857, 3.306398, 0.004553], [8.263046, 4.959566, 1.655869], [6.610857, 3.300169, 3.303366], [8.262183, 4.960429, 4.963627], [6.610857, 3.307617, 6.614953], [8.262183, 4.960429, 8.266279], [6.610857, 3.300169, 9.926539], [8.263046, 4.959566, 11.574037], [6.610857, 6.611755, 0.004553], [8.263046, 8.263944, 1.655869], [6.610857, 6.611755, 3.310814], [8.262183, 8.263081, 4.963627], [6.610857, 6.611755, 6.614953], [8.262183, 8.263081, 8.266279], [6.610857, 6.611755, 9.919092], [8.263046, 8.263944, 11.574037], [6.610857, 9.917112, 0.004553], [8.273263, 11.573715, 1.652993], [6.610857, 9.923342, 3.303366], [8.263046, 11.570839, 4.962764], [6.610857, 9.915894, 6.614953], [8.263046, 11.570839, 8.267142], [6.610857, 9.923342, 9.926539], [8.273263, 11.573715, 11.576913], [9.899388, 0.001355, 0.004553], [11.541076, 1.681536, 1.684734], [9.92342, 0.001355, 3.30239], [11.572817, 1.649795, 4.952547], [9.916214, 0.001355, 6.614953], [11.572817, 1.649795, 8.277359], [9.92342, 0.001355, 9.927516], [11.541076, 1.681536, 11.545172], [9.92342, 3.299192, 0.004553], [11.572817, 4.949349, 1.652993], [9.911644, 3.310968, 3.314166], [11.569941, 4.959566, 4.962764], [9.922444, 3.300169, 6.614953], [11.569941, 4.959566, 8.267142], [9.911644, 3.310968, 9.91574], [11.572817, 4.949349, 11.576913], [9.916214, 6.611755, 0.004553], [11.572817, 8.274161, 1.652993], [9.922444, 6.611755, 3.303366], [11.569941, 8.263944, 4.962764], [9.914996, 6.611755, 6.614953], [11.569941, 8.263944, 8.267142], [9.922444, 6.611755, 9.926539], [11.572817, 8.274161, 11.576913], [9.92342, 9.924318, 0.004553], [11.541076, 11.541974, 1.684734], [9.911644, 9.912542, 3.314166], [11.572817, 11.573715, 4.952547], [9.922444, 9.923342, 6.614953], [11.572817, 11.573715, 8.277359], [9.911644, 9.912542, 9.91574], [11.541076, 11.541974, 11.545172]]}}, {"cell": "clean Σ11(332) tilt boundary", "k_mesh": [4, 6, 1], "energy_eV": -795537.3763485311, "stress_GPa": [[-1.1712, 0.0, -0.0], [0.0, -0.2354, -0.0], [-0.0, -0.0, 0.5971]], "total_site_moment_bohr_magnetons": 0.0, "start_made_by": "relaxation in the learned potential PET-OMat", "start_angstrom": {"symbols": ["Ta", "Ta", "Ta", "Ta", "Ta", "Ta", "Ta", "Ta", "Ta", "Ta", "Ta", "Ta", "Ta", "Ta", "Ta", "Ta", "Ta", "Ta", "Ta", "Ta", "Ta", "Ta", "Ta", "Ta", "Ta", "Ta", "Ta", "Ta", "Ta", "Ta", "Ta", "Ta", "Ta", "Ta", "Ta", "Ta", "Ta", "Ta", "Ta", "Ta", "Ta", "Ta", "Ta", "Ta", "Ta", "Ta", "Ta", "Ta", "Ta", "Ta", "Ta", "Ta", "Ta", "Ta", "Ta", "Ta", "Ta", "Ta", "Ta", "Ta", "Ta", "Ta", "Ta", "Ta", "Ta", "Ta", "Ta", "Ta", "Ta", "Ta", "Ta", "Ta", "Ta", "Ta", "Ta", "Ta", "Ta", "Ta", "Ta", "Ta"], "cell": [[9.348517, -0.0, 0.0], [0.0, 5.481054, 0.0], [0.0, 0.0, 28.438871]], "positions": [[5.85317, 3.288017, 21.998238], [8.190299, 1.697845, 22.157247], [5.85317, 0.303761, 23.309575], [8.190299, 4.204985, 23.75922], [5.85317, 2.772866, 24.645534], [8.190299, 1.244891, 25.220324], [5.85317, 5.255271, 26.006333], [8.190299, 3.755041, 26.669525], [5.85317, 2.259734, 27.398179], [8.190299, 0.774273, 28.089296], [1.178911, 4.753083, 0.368578], [3.51604, 3.267622, 1.059695], [1.178911, 1.772315, 1.788349], [3.51604, 0.272085, 2.45154], [1.178911, 4.282465, 3.23755], [3.51604, 2.75449, 3.81234], [1.178911, 1.322371, 4.698653], [3.51604, 5.223596, 5.148298], [1.178911, 3.829511, 6.300626], [3.51604, 2.239339, 6.459635], [5.85317, 0.54749, 20.679071], [3.51604, 4.438372, 20.520062], [5.85317, 3.044288, 19.367734], [3.51604, 1.464458, 18.918089], [5.85317, 0.032339, 18.031776], [3.51604, 3.985418, 17.456985], [5.85317, 2.514744, 16.670976], [3.51604, 1.014514, 16.007784], [5.85317, 5.000261, 15.27913], [3.51604, 3.5148, 14.588013], [5.85317, 2.012556, 13.86986], [3.51604, 0.527095, 13.178743], [5.85317, 4.512842, 12.450089], [3.51604, 3.012612, 11.786898], [5.85317, 1.541938, 11.000888], [3.51604, 5.495017, 10.426098], [5.85317, 4.062898, 9.539785], [3.51604, 2.483068, 9.09014], [5.85317, 1.088984, 7.937812], [3.51604, 4.979866, 7.778803], [1.178911, 3.288017, 21.998238], [3.51604, 1.697845, 22.157247], [1.178911, 0.303761, 23.309575], [3.51604, 4.204985, 23.75922], [1.178911, 2.772866, 24.645534], [3.51604, 1.244891, 25.220324], [1.178911, 5.255271, 26.006333], [3.51604, 3.755041, 26.669525], [1.178911, 2.259734, 27.398179], [3.51604, 0.774273, 28.089296], [5.85317, 4.753083, 0.368578], [8.190299, 3.267622, 1.059695], [5.85317, 1.772315, 1.788349], [8.190299, 0.272085, 2.45154], [5.85317, 4.282465, 3.23755], [8.190299, 2.75449, 3.81234], [5.85317, 1.322371, 4.698653], [8.190299, 5.223596, 5.148298], [5.85317, 3.829511, 6.300626], [8.190299, 2.239339, 6.459635], [1.178911, 0.54749, 20.679071], [8.190299, 4.438372, 20.520062], [1.178911, 3.044288, 19.367734], [8.190299, 1.464458, 18.918089], [1.178911, 0.032339, 18.031776], [8.190299, 3.985418, 17.456985], [1.178911, 2.514744, 16.670976], [8.190299, 1.014514, 16.007784], [1.178911, 5.000261, 15.27913], [8.190299, 3.5148, 14.588013], [1.178911, 2.012556, 13.86986], [8.190299, 0.527095, 13.178743], [1.178911, 4.512842, 12.450089], [8.190299, 3.012612, 11.786898], [1.178911, 1.541938, 11.000888], [8.190299, 5.495017, 10.426098], [1.178911, 4.062898, 9.539785], [8.190299, 2.483068, 9.09014], [1.178911, 1.088984, 7.937812], [8.190299, 4.979866, 7.778803]]}, "relaxed_by_dft_angstrom": {"symbols": ["Ta", "Ta", "Ta", "Ta", "Ta", "Ta", "Ta", "Ta", "Ta", "Ta", "Ta", "Ta", "Ta", "Ta", "Ta", "Ta", "Ta", "Ta", "Ta", "Ta", "Ta", "Ta", "Ta", "Ta", "Ta", "Ta", "Ta", "Ta", "Ta", "Ta", "Ta", "Ta", "Ta", "Ta", "Ta", "Ta", "Ta", "Ta", "Ta", "Ta", "Ta", "Ta", "Ta", "Ta", "Ta", "Ta", "Ta", "Ta", "Ta", "Ta", "Ta", "Ta", "Ta", "Ta", "Ta", "Ta", "Ta", "Ta", "Ta", "Ta", "Ta", "Ta", "Ta", "Ta", "Ta", "Ta", "Ta", "Ta", "Ta", "Ta", "Ta", "Ta", "Ta", "Ta", "Ta", "Ta", "Ta", "Ta", "Ta", "Ta"], "cell": [[9.348517, 0.0, 0.0], [0.0, 5.481054, 0.0], [0.0, 0.0, 28.438871]], "positions": [[5.85317, 3.276907, 22.007312], [8.190299, 1.690925, 22.125969], [5.85317, 0.286751, 23.280063], [8.190299, 4.209502, 23.778379], [5.85317, 2.76092, 24.634595], [8.190299, 1.24872, 25.24678], [5.85317, 5.25203, 25.992654], [8.190299, 3.761861, 26.69059], [5.85317, 2.259478, 27.392755], [8.190299, 0.776285, 28.102519], [1.178911, 4.751072, 0.355355], [3.51604, 3.267878, 1.065118], [1.178911, 1.765496, 1.767283], [3.51604, 0.275326, 2.46522], [1.178911, 4.278636, 3.211094], [3.51604, 2.766436, 3.823278], [1.178911, 1.317854, 4.679494], [3.51604, 5.240605, 5.17781], [1.178911, 3.836431, 6.331905], [3.51604, 2.250449, 6.450561], [5.85317, 0.53638, 20.669997], [3.51604, 4.431452, 20.55134], [5.85317, 3.027278, 19.397246], [3.51604, 1.468975, 18.89893], [5.85317, 0.020393, 18.042714], [3.51604, 3.989247, 17.430529], [5.85317, 2.511503, 16.684655], [3.51604, 1.021334, 15.986719], [5.85317, 5.000005, 15.284554], [3.51604, 3.516812, 14.57479], [5.85317, 2.010545, 13.883083], [3.51604, 0.527351, 13.17332], [5.85317, 4.506023, 12.471155], [3.51604, 3.015853, 11.773218], [5.85317, 1.538109, 11.027344], [3.51604, 5.506963, 10.41516], [5.85317, 4.058381, 9.558944], [3.51604, 2.500078, 9.060628], [5.85317, 1.095904, 7.906533], [3.51604, 4.990976, 7.787877], [1.178911, 3.276907, 22.007312], [3.51604, 1.690925, 22.125969], [1.178911, 0.286751, 23.280063], [3.51604, 4.209502, 23.778379], [1.178911, 2.76092, 24.634595], [3.51604, 1.24872, 25.24678], [1.178911, 5.25203, 25.992654], [3.51604, 3.761861, 26.69059], [1.178911, 2.259478, 27.392755], [3.51604, 0.776285, 28.102519], [5.85317, 4.751072, 0.355355], [8.190299, 3.267878, 1.065118], [5.85317, 1.765496, 1.767283], [8.190299, 0.275326, 2.46522], [5.85317, 4.278636, 3.211094], [8.190299, 2.766436, 3.823278], [5.85317, 1.317854, 4.679494], [8.190299, 5.240605, 5.17781], [5.85317, 3.836431, 6.331905], [8.190299, 2.250449, 6.450561], [1.178911, 0.53638, 20.669997], [8.190299, 4.431452, 20.55134], [1.178911, 3.027278, 19.397246], [8.190299, 1.468975, 18.89893], [1.178911, 0.020393, 18.042714], [8.190299, 3.989247, 17.430529], [1.178911, 2.511503, 16.684655], [8.190299, 1.021334, 15.986719], [1.178911, 5.000005, 15.284554], [8.190299, 3.516812, 14.57479], [1.178911, 2.010545, 13.883083], [8.190299, 0.527351, 13.17332], [1.178911, 4.506023, 12.471155], [8.190299, 3.015853, 11.773218], [1.178911, 1.538109, 11.027344], [8.190299, 5.506963, 10.41516], [1.178911, 4.058381, 9.558944], [8.190299, 2.500078, 9.060628], [1.178911, 1.095904, 7.906533], [8.190299, 4.990976, 7.787877]]}}, {"cell": "Σ11(332) tilt boundary with one Ag", "site": "in place of one Ta, with the grains slid, 12 neighbours at 2.69–3.23 Å and the next at 4.39", "energy_from_the_grain_eV": -0.364, "k_mesh": [4, 6, 1], "energy_eV": -793196.5729366994, "stress_GPa": [[-0.8339, -0.0, -0.0], [-0.0, 0.1888, -0.2083], [-0.0, -0.2083, 0.8081]], "total_site_moment_bohr_magnetons": 0.0, "start_made_by": "relaxation in the learned potential PET-OMat", "start_angstrom": {"symbols": ["Ta", "Ta", "Ta", "Ta", "Ta", "Ta", "Ta", "Ta", "Ta", "Ta", "Ta", "Ta", "Ta", "Ta", "Ta", "Ta", "Ta", "Ta", "Ta", "Ta", "Ta", "Ta", "Ta", "Ta", "Ta", "Ta", "Ta", "Ta", "Ta", "Ta", "Ta", "Ta", "Ta", "Ta", "Ta", "Ta", "Ta", "Ta", "Ta", "Ta", "Ta", "Ta", "Ta", "Ta", "Ta", "Ta", "Ta", "Ta", "Ta", "Ta", "Ta", "Ta", "Ta", "Ta", "Ta", "Ta", "Ta", "Ag", "Ta", "Ta", "Ta", "Ta", "Ta", "Ta", "Ta", "Ta", "Ta", "Ta", "Ta", "Ta", "Ta", "Ta", "Ta", "Ta", "Ta", "Ta", "Ta", "Ta", "Ta", "Ta"], "cell": [[9.348517, 0.0, 0.0], [0.0, 5.481054, 0.0], [0.0, 0.0, 28.438871]], "positions": [[5.856106, 2.961985, 21.873303], [8.193998, 1.398542, 22.33017], [5.854897, -0.055791, 23.182599], [8.193998, 3.929774, 23.834953], [5.85609, 2.432678, 24.568753], [8.193998, 0.952797, 25.281422], [5.853351, 4.924899, 25.968762], [8.193998, 3.448047, 26.687353], [5.848906, 1.945639, 27.386288], [8.193998, 0.452883, 28.062124], [1.173833, 4.443678, 0.380257], [3.51974, 2.935363, 1.033869], [1.165433, 1.457441, 1.833896], [3.51974, -0.061787, 2.407352], [1.178488, 3.971718, 3.300189], [3.51974, 2.446355, 3.724554], [1.170003, 1.084754, 4.936888], [3.51974, 5.025782, 5.046265], [1.181366, 3.902741, 6.631656], [3.51974, 2.347253, 6.31852], [5.856417, 0.485406, 20.543301], [3.51974, 4.376389, 20.841411], [5.856695, 3.314534, 19.260799], [3.51974, 1.743649, 19.147288], [5.856947, 0.370108, 17.932879], [3.51974, 4.275995, 17.496769], [5.856386, 2.846402, 16.606463], [3.51974, 1.315593, 16.025173], [5.855848, 5.328309, 15.243801], [3.51974, 3.825672, 14.575417], [5.857921, 2.331575, 13.867005], [3.51974, 0.848351, 13.157749], [5.8554, 4.818844, 12.466704], [3.51974, 3.345973, 11.734098], [5.852762, 1.846298, 11.060111], [3.51974, 5.843514, 10.340292], [5.871555, 4.353935, 9.603112], [3.51974, 2.857461, 8.956838], [5.877769, 1.391782, 8.090145], [3.51974, 5.323321, 7.643967], [1.183374, 2.961985, 21.873303], [3.51974, 1.399245, 22.331511], [1.184583, -0.055791, 23.182599], [3.51974, 3.929915, 23.839886], [1.18339, 2.432678, 24.568753], [3.51974, 0.953877, 25.287593], [1.186129, 4.924899, 25.968762], [3.51974, 3.44944, 26.703525], [1.190573, 1.945639, 27.386288], [3.51974, 0.450345, 28.10063], [5.865647, 4.443678, 0.380257], [8.193998, 2.923642, 1.0333], [5.874047, 1.457441, 1.833896], [8.193998, -0.090399, 2.33099], [5.860992, 3.971718, 3.300189], [8.193998, 2.346581, 3.682344], [5.869477, 1.084754, 4.936888], [8.193998, 4.892781, 5.017193], [5.858114, 3.902741, 6.631656], [8.193998, 2.286661, 6.314284], [1.183063, 0.485406, 20.543301], [8.193998, 4.376309, 20.8397], [1.182785, 3.314534, 19.260799], [8.193998, 1.743566, 19.148514], [1.182533, 0.370108, 17.932879], [8.193998, 4.275896, 17.49744], [1.183094, 2.846402, 16.606463], [8.193998, 1.315761, 16.024852], [1.183632, 5.328309, 15.243801], [8.193998, 3.826817, 14.577888], [1.181559, 2.331575, 13.867005], [8.193998, 0.84839, 13.158249], [1.18408, 4.818844, 12.466704], [8.193998, 3.347884, 11.739281], [1.186718, 1.846298, 11.060111], [8.193998, 5.850429, 10.359896], [1.167925, 4.353935, 9.603112], [8.193998, 2.853387, 8.92927], [1.161711, 1.391782, 8.090145], [8.193998, 5.312992, 7.67087]]}, "relaxed_by_dft_angstrom": {"symbols": ["Ta", "Ta", "Ta", "Ta", "Ta", "Ta", "Ta", "Ta", "Ta", "Ta", "Ta", "Ta", "Ta", "Ta", "Ta", "Ta", "Ta", "Ta", "Ta", "Ta", "Ta", "Ta", "Ta", "Ta", "Ta", "Ta", "Ta", "Ta", "Ta", "Ta", "Ta", "Ta", "Ta", "Ta", "Ta", "Ta", "Ta", "Ta", "Ta", "Ta", "Ta", "Ta", "Ta", "Ta", "Ta", "Ta", "Ta", "Ta", "Ta", "Ta", "Ta", "Ta", "Ta", "Ta", "Ta", "Ta", "Ta", "Ag", "Ta", "Ta", "Ta", "Ta", "Ta", "Ta", "Ta", "Ta", "Ta", "Ta", "Ta", "Ta", "Ta", "Ta", "Ta", "Ta", "Ta", "Ta", "Ta", "Ta", "Ta", "Ta"], "cell": [[9.348517, 0.0, 0.0], [0.0, 5.481054, 0.0], [0.0, 0.0, 28.438871]], "positions": [[5.853782, 2.978491, 21.85111], [8.193998, 1.42255, 22.371325], [5.854328, -0.031949, 23.206421], [8.193998, 3.94036, 23.830508], [5.855937, 2.454143, 24.571578], [8.193998, 0.966165, 25.269975], [5.852126, 4.941283, 25.97823], [8.193998, 3.450962, 26.669457], [5.852616, 1.948981, 27.379148], [8.193998, 0.45689, 28.056914], [1.178451, 4.443318, 0.375464], [3.51974, 2.938833, 1.047109], [1.169379, 1.458243, 1.828392], [3.51974, -0.058866, 2.408501], [1.178176, 3.968398, 3.322715], [3.51974, 2.468723, 3.730564], [1.143823, 1.103178, 4.95564], [3.51974, 5.08896, 5.030553], [1.172452, 3.898977, 6.595448], [3.51974, 2.378255, 6.331226], [5.856561, 0.503059, 20.567906], [3.51974, 4.396826, 20.763933], [5.857462, 3.29701, 19.241689], [3.51974, 1.712252, 19.16186], [5.857774, 0.331349, 17.956856], [3.51974, 4.24975, 17.495637], [5.855742, 2.813308, 16.614957], [3.51974, 1.299893, 16.014795], [5.855943, 5.310983, 15.257283], [3.51974, 3.824891, 14.567187], [5.858298, 2.327346, 13.862419], [3.51974, 0.849176, 13.151295], [5.85733, 4.82675, 12.454647], [3.51974, 3.343399, 11.739541], [5.85787, 1.843183, 11.047508], [3.51974, 5.831385, 10.348586], [5.865065, 4.347056, 9.6019], [3.51974, 2.830517, 8.978668], [5.872335, 1.372641, 8.136971], [3.51974, 5.313474, 7.639564], [1.185697, 2.978491, 21.85111], [3.51974, 1.425677, 22.375983], [1.185152, -0.031949, 23.206421], [3.51974, 3.942559, 23.843403], [1.183542, 2.454143, 24.571578], [3.51974, 0.96838, 25.281772], [1.187353, 4.941283, 25.97823], [3.51974, 3.456718, 26.699135], [1.186863, 1.948981, 27.379148], [3.51974, 0.459123, 28.10197], [5.861029, 4.443318, 0.375464], [8.193998, 2.930427, 1.031727], [5.870101, 1.458243, 1.828392], [8.193998, -0.085123, 2.328497], [5.861304, 3.968398, 3.322715], [8.193998, 2.345145, 3.669677], [5.895657, 1.103178, 4.95564], [8.193998, 4.878483, 4.981365], [5.867027, 3.898977, 6.595448], [8.193998, 2.283541, 6.323835], [1.182919, 0.503059, 20.567906], [8.193998, 4.397862, 20.75943], [1.182018, 3.29701, 19.241689], [8.193998, 1.710524, 19.158965], [1.181706, 0.331349, 17.956856], [8.193998, 4.248347, 17.496356], [1.183738, 2.813308, 16.614957], [8.193998, 1.295589, 16.015528], [1.183537, 5.310983, 15.257283], [8.193998, 3.824368, 14.573173], [1.181182, 2.327346, 13.862419], [8.193998, 0.852012, 13.153894], [1.18215, 4.82675, 12.454647], [8.193998, 3.343256, 11.746401], [1.18161, 1.843183, 11.047508], [8.193998, 5.834929, 10.357828], [1.174415, 4.347056, 9.6019], [8.193998, 2.84118, 8.947991], [1.167144, 1.372641, 8.136971], [8.193998, 5.309426, 7.639928]]}}, {"cell": "Σ11(332) tilt boundary with one Ag", "site": "in place of one Ta, with the grains slid, 14 neighbours at 2.88–3.47 Å and the next at 4.14", "energy_from_the_grain_eV": 0.007, "k_mesh": [4, 6, 1], "energy_eV": -793196.202061722, "stress_GPa": [[-1.0896, -0.0, -0.0], [-0.0, -0.0056, 0.2212], [-0.0, 0.2212, 0.5472]], "total_site_moment_bohr_magnetons": 0.0, "start_made_by": "relaxation in the learned potential PET-OMat", "start_angstrom": {"symbols": ["Ta", "Ta", "Ta", "Ta", "Ta", "Ta", "Ta", "Ta", "Ta", "Ta", "Ta", "Ta", "Ag", "Ta", "Ta", "Ta", "Ta", "Ta", "Ta", "Ta", "Ta", "Ta", "Ta", "Ta", "Ta", "Ta", "Ta", "Ta", "Ta", "Ta", "Ta", "Ta", "Ta", "Ta", "Ta", "Ta", "Ta", "Ta", "Ta", "Ta", "Ta", "Ta", "Ta", "Ta", "Ta", "Ta", "Ta", "Ta", "Ta", "Ta", "Ta", "Ta", "Ta", "Ta", "Ta", "Ta", "Ta", "Ta", "Ta", "Ta", "Ta", "Ta", "Ta", "Ta", "Ta", "Ta", "Ta", "Ta", "Ta", "Ta", "Ta", "Ta", "Ta", "Ta", "Ta", "Ta", "Ta", "Ta", "Ta", "Ta"], "cell": [[9.348517, 0.0, 0.0], [0.0, 5.481054, 0.0], [0.0, 0.0, 28.438871]], "positions": [[5.856871, 2.513191, 21.755858], [8.194615, 1.016272, 22.380499], [5.856871, -0.485363, 23.107968], [8.188532, 3.530961, 23.848028], [5.856871, 2.015277, 24.535227], [8.195282, 0.546147, 25.269068], [5.856871, 4.526185, 25.934279], [8.204046, 3.030655, 26.660555], [5.856871, 1.567908, 27.426517], [8.175398, 0.012815, 27.998397], [1.182613, 4.041984, 0.404351], [3.609001, 2.502835, 0.881846], [1.182613, 1.252097, 1.876168], [3.430377, -0.510112, 2.207695], [1.182613, 3.960743, 3.820628], [3.430226, 2.233919, 3.550581], [1.182613, 1.260795, 5.254246], [3.597428, 5.208178, 4.849979], [1.182613, 4.278411, 6.814075], [3.508355, 2.752965, 6.150681], [5.856871, 0.028461, 20.376991], [3.519212, 3.985844, 20.99191], [5.856871, 3.03333, 19.079312], [3.520101, 1.475113, 19.479833], [5.856871, 0.540935, 17.750935], [3.519808, 4.446674, 17.86979], [5.856871, 3.287807, 16.433968], [3.51975, 1.706705, 16.238508], [5.856871, 5.784647, 15.114155], [3.519822, 4.205659, 14.644988], [5.856871, 2.768748, 13.785773], [3.520687, 1.240747, 13.192897], [5.856871, 5.244273, 12.43225], [3.520726, 3.751946, 11.735924], [5.856871, 2.251198, 11.045265], [3.521387, 6.259967, 10.31696], [5.856871, 4.744082, 9.62813], [3.526888, 3.276456, 8.890823], [5.856871, 1.7734, 8.159314], [3.522615, 5.759696, 7.537686], [1.182613, 2.512183, 21.755298], [3.519127, 1.016272, 22.380499], [1.182613, -0.491782, 23.108239], [3.525211, 3.530961, 23.848028], [1.182613, 2.007527, 24.530514], [3.51846, 0.546147, 25.269068], [1.182613, 4.512448, 25.957289], [3.509696, 3.030655, 26.660555], [1.182613, 1.527233, 27.374229], [3.538344, 0.012815, 27.998397], [5.856871, 4.105361, 0.410904], [8.104741, 2.502835, 0.881846], [5.856871, 1.017643, 2.113214], [8.283366, -0.510112, 2.207695], [5.856871, 3.731941, 3.484856], [8.283516, 2.233919, 3.550581], [5.856871, 1.344121, 5.25059], [8.116314, 5.208178, 4.849979], [5.856871, 4.282895, 6.765484], [8.205387, 2.752965, 6.150681], [1.182613, 0.028041, 20.37769], [8.194531, 3.985844, 20.99191], [1.182613, 3.032929, 19.079059], [8.193641, 1.475113, 19.479833], [1.182613, 0.540547, 17.751741], [8.193934, 4.446674, 17.86979], [1.182613, 3.287492, 16.433708], [8.193992, 1.706705, 16.238508], [1.182613, 5.784209, 15.115046], [8.19392, 4.205659, 14.644988], [1.182613, 2.767357, 13.78557], [8.193055, 1.240747, 13.192897], [1.182613, 5.243511, 12.433558], [8.193017, 3.751946, 11.735924], [1.182613, 2.248429, 11.048261], [8.192356, 6.259967, 10.31696], [1.182613, 4.73656, 9.635539], [8.186854, 3.276456, 8.890823], [1.182613, 1.764684, 8.167085], [8.191128, 5.759696, 7.537686]]}, "relaxed_by_dft_angstrom": {"symbols": ["Ta", "Ta", "Ta", "Ta", "Ta", "Ta", "Ta", "Ta", "Ta", "Ta", "Ta", "Ta", "Ag", "Ta", "Ta", "Ta", "Ta", "Ta", "Ta", "Ta", "Ta", "Ta", "Ta", "Ta", "Ta", "Ta", "Ta", "Ta", "Ta", "Ta", "Ta", "Ta", "Ta", "Ta", "Ta", "Ta", "Ta", "Ta", "Ta", "Ta", "Ta", "Ta", "Ta", "Ta", "Ta", "Ta", "Ta", "Ta", "Ta", "Ta", "Ta", "Ta", "Ta", "Ta", "Ta", "Ta", "Ta", "Ta", "Ta", "Ta", "Ta", "Ta", "Ta", "Ta", "Ta", "Ta", "Ta", "Ta", "Ta", "Ta", "Ta", "Ta", "Ta", "Ta", "Ta", "Ta", "Ta", "Ta", "Ta", "Ta"], "cell": [[9.348517, 0.0, 0.0], [0.0, 5.481054, 0.0], [0.0, 0.0, 28.438871]], "positions": [[5.856871, 2.524561, 21.732909], [8.195045, 1.035828, 22.430271], [5.856871, -0.463694, 23.131618], [8.188695, 3.536086, 23.839538], [5.856871, 2.029771, 24.530737], [8.192031, 0.555676, 25.250568], [5.856871, 4.526985, 25.928932], [8.203532, 3.049489, 26.649827], [5.856871, 1.570888, 27.411669], [8.168444, 0.056359, 28.018246], [1.182613, 4.053818, 0.389779], [3.614928, 2.559944, 0.902058], [1.182613, 1.23559, 1.823318], [3.455973, -0.486143, 2.218699], [1.182613, 3.974159, 3.802829], [3.424966, 2.231182, 3.530921], [1.182613, 1.238819, 5.261839], [3.598186, 5.186412, 4.817631], [1.182613, 4.250769, 6.784743], [3.516024, 2.724458, 6.151393], [5.856871, 0.031791, 20.377199], [3.518602, 3.999664, 20.983058], [5.856871, 3.033916, 19.023651], [3.519893, 1.476968, 19.516553], [5.856871, 0.539963, 17.750122], [3.519674, 4.43716, 17.862213], [5.856871, 3.275983, 16.414336], [3.52026, 1.686577, 16.286638], [5.856871, 5.760052, 15.141078], [3.519473, 4.200329, 14.638205], [5.856871, 2.749533, 13.786291], [3.518796, 1.236592, 13.170274], [5.856871, 5.237645, 12.428493], [3.518765, 3.744533, 11.728837], [5.856871, 2.24263, 11.026243], [3.518296, 6.236567, 10.319587], [5.856871, 4.736511, 9.631885], [3.523109, 3.244735, 8.915875], [5.856871, 1.741881, 8.214374], [3.525156, 5.730061, 7.527109], [1.182613, 2.52389, 21.734302], [3.518698, 1.035828, 22.430271], [1.182613, -0.464479, 23.134306], [3.525048, 3.536086, 23.839538], [1.182613, 2.030346, 24.52652], [3.521711, 0.555676, 25.250568], [1.182613, 4.534903, 25.954595], [3.510211, 3.049489, 26.649827], [1.182613, 1.56902, 27.343872], [3.545298, 0.056359, 28.018246], [5.856871, 4.137565, 0.392312], [8.098815, 2.559944, 0.902058], [5.856871, 1.077296, 2.120261], [8.25777, -0.486143, 2.218699], [5.856871, 3.750758, 3.554754], [8.288776, 2.231182, 3.530921], [5.856871, 1.331631, 5.292804], [8.115556, 5.186412, 4.817631], [5.856871, 4.245204, 6.776257], [8.197718, 2.724458, 6.151393], [1.182613, 0.03114, 20.377189], [8.19514, 3.999664, 20.983058], [1.182613, 3.040014, 19.021804], [8.193849, 1.476968, 19.516553], [1.182613, 0.540618, 17.751798], [8.194068, 4.43716, 17.862213], [1.182613, 3.270651, 16.41212], [8.193482, 1.686577, 16.286638], [1.182613, 5.759461, 15.14329], [8.194269, 4.200329, 14.638205], [1.182613, 2.747666, 13.786005], [8.194947, 1.236592, 13.170274], [1.182613, 5.234976, 12.427936], [8.194977, 3.744533, 11.728837], [1.182613, 2.241679, 11.024155], [8.195446, 6.236567, 10.319587], [1.182613, 4.726594, 9.624578], [8.190634, 3.244735, 8.915875], [1.182613, 1.732865, 8.200674], [8.188587, 5.730061, 7.527109]]}}, {"cell": "clean Σ5(310) tilt boundary", "k_mesh": [3, 3, 2], "energy_eV": -1073966.1591123475, "stress_GPa": [[4.445, -0.6152, -0.0], [-0.6152, 2.4712, -0.0], [-0.0, -0.0, -0.3537]], "total_site_moment_bohr_magnetons": 0.0, "start_made_by": "relaxation in the learned potential PET-OMat", "start_angstrom": {"symbols": ["Ta", "Ta", "Ta", "Ta", "Ta", "Ta", "Ta", "Ta", "Ta", "Ta", "Ta", "Ta", "Ta", "Ta", "Ta", "Ta", "Ta", "Ta", "Ta", "Ta", "Ta", "Ta", "Ta", "Ta", "Ta", "Ta", "Ta", "Ta", "Ta", "Ta", "Ta", "Ta", "Ta", "Ta", "Ta", "Ta", "Ta", "Ta", "Ta", "Ta", "Ta", "Ta", "Ta", "Ta", "Ta", "Ta", "Ta", "Ta", "Ta", "Ta", "Ta", "Ta", "Ta", "Ta", "Ta", "Ta", "Ta", "Ta", "Ta", "Ta", "Ta", "Ta", "Ta", "Ta", "Ta", "Ta", "Ta", "Ta", "Ta", "Ta", "Ta", "Ta", "Ta", "Ta", "Ta", "Ta", "Ta", "Ta", "Ta", "Ta", "Ta", "Ta", "Ta", "Ta", "Ta", "Ta", "Ta", "Ta", "Ta", "Ta", "Ta", "Ta", "Ta", "Ta", "Ta", "Ta", "Ta", "Ta", "Ta", "Ta", "Ta", "Ta", "Ta", "Ta", "Ta", "Ta", "Ta", "Ta"], "cell": [[9.9156, 0.0, 0.0], [0.0, 10.45196, 0.0], [0.0, 0.0, 19.384134]], "positions": [[1.905677, 3.169323, 15.113275], [3.270764, 1.072866, 16.340495], [3.306898, 4.195458, 17.277204], [1.675744, 2.128927, 18.342843], [9.922451, 0.007897, 19.390489], [3.295758, 3.112848, 1.054], [1.664604, 1.046316, 2.11964], [1.700738, 4.168909, 3.056348], [3.065825, 2.072451, 4.283569], [1.079377, 0.556333, 13.975636], [4.097064, 3.685856, 12.748415], [2.480598, 1.582468, 11.811707], [2.502044, 4.741917, 10.746067], [0.833151, 2.620887, 9.698422], [2.469458, 0.499858, 8.650776], [2.490904, 3.659306, 7.585136], [0.874438, 1.555919, 6.648428], [3.892125, 4.685441, 5.421208], [3.558277, 8.395303, 15.113275], [4.923364, 6.298846, 16.340495], [4.959498, 9.421438, 17.277204], [3.328344, 7.354907, 18.342843], [1.659451, 5.233877, 19.390489], [4.948358, 8.338828, 1.054], [3.317204, 6.272296, 2.11964], [3.353338, 9.394889, 3.056348], [4.718425, 7.298431, 4.283569], [2.731977, 5.782313, 13.975636], [5.749664, 8.911836, 12.748415], [4.133198, 6.808448, 11.811707], [4.154644, 9.967897, 10.746067], [2.485751, 7.846867, 9.698422], [4.122058, 5.725838, 8.650776], [4.143504, 8.885286, 7.585136], [2.527038, 6.781899, 6.648428], [5.544725, 9.911421, 5.421208], [5.210877, 3.169323, 15.113275], [6.575964, 1.072866, 16.340495], [6.612098, 4.195458, 17.277204], [4.980944, 2.128927, 18.342843], [3.312051, 0.007897, 19.390489], [6.600958, 3.112848, 1.054], [4.969804, 1.046316, 2.11964], [5.005938, 4.168909, 3.056348], [6.371025, 2.072451, 4.283569], [4.384577, 0.556333, 13.975636], [7.402264, 3.685856, 12.748415], [5.785798, 1.582468, 11.811707], [5.807244, 4.741917, 10.746067], [4.138351, 2.620887, 9.698422], [5.774658, 0.499858, 8.650776], [5.796104, 3.659306, 7.585136], [4.179638, 1.555919, 6.648428], [7.197325, 4.685441, 5.421208], [6.863477, 8.395303, 15.113275], [8.228564, 6.298846, 16.340495], [8.264698, 9.421438, 17.277204], [6.633544, 7.354907, 18.342843], [4.964651, 5.233877, 19.390489], [8.253558, 8.338828, 1.054], [6.622404, 6.272296, 2.11964], [6.658538, 9.394889, 3.056348], [8.023625, 7.298431, 4.283569], [6.037177, 5.782313, 13.975636], [9.054864, 8.911836, 12.748415], [7.438398, 6.808448, 11.811707], [7.459844, 9.967897, 10.746067], [5.790951, 7.846867, 9.698422], [7.427258, 5.725838, 8.650776], [7.448704, 8.885286, 7.585136], [5.832238, 6.781899, 6.648428], [8.849925, 9.911421, 5.421208], [8.516077, 3.169323, 15.113275], [9.881164, 1.072866, 16.340495], [9.917298, 4.195458, 17.277204], [8.286144, 2.128927, 18.342843], [6.617251, 0.007897, 19.390489], [9.906158, 3.112848, 1.054], [8.275004, 1.046316, 2.11964], [8.311138, 4.168909, 3.056348], [9.676225, 2.072451, 4.283569], [7.689777, 0.556333, 13.975636], [0.791864, 3.685856, 12.748415], [9.090998, 1.582468, 11.811707], [9.112444, 4.741917, 10.746067], [7.443551, 2.620887, 9.698422], [9.079858, 0.499858, 8.650776], [9.101304, 3.659306, 7.585136], [7.484838, 1.555919, 6.648428], [0.586925, 4.685441, 5.421208], [0.253077, 8.395303, 15.113275], [1.618164, 6.298846, 16.340495], [1.654298, 9.421438, 17.277204], [0.023144, 7.354907, 18.342843], [8.269851, 5.233877, 19.390489], [1.643158, 8.338828, 1.054], [9.927604, 6.272296, 2.11964], [0.048138, 9.394889, 3.056348], [1.413225, 7.298431, 4.283569], [9.342377, 5.782313, 13.975636], [2.444464, 8.911836, 12.748415], [0.827998, 6.808448, 11.811707], [0.849444, 9.967897, 10.746067], [9.096151, 7.846867, 9.698422], [0.816858, 5.725838, 8.650776], [0.838304, 8.885286, 7.585136], [9.137438, 6.781899, 6.648428], [2.239525, 9.911421, 5.421208]]}, "relaxed_by_dft_angstrom": {"symbols": ["Ta", "Ta", "Ta", "Ta", "Ta", "Ta", "Ta", "Ta", "Ta", "Ta", "Ta", "Ta", "Ta", "Ta", "Ta", "Ta", "Ta", "Ta", "Ta", "Ta", "Ta", "Ta", "Ta", "Ta", "Ta", "Ta", "Ta", "Ta", "Ta", "Ta", "Ta", "Ta", "Ta", "Ta", "Ta", "Ta", "Ta", "Ta", "Ta", "Ta", "Ta", "Ta", "Ta", "Ta", "Ta", "Ta", "Ta", "Ta", "Ta", "Ta", "Ta", "Ta", "Ta", "Ta", "Ta", "Ta", "Ta", "Ta", "Ta", "Ta", "Ta", "Ta", "Ta", "Ta", "Ta", "Ta", "Ta", "Ta", "Ta", "Ta", "Ta", "Ta", "Ta", "Ta", "Ta", "Ta", "Ta", "Ta", "Ta", "Ta", "Ta", "Ta", "Ta", "Ta", "Ta", "Ta", "Ta", "Ta", "Ta", "Ta", "Ta", "Ta", "Ta", "Ta", "Ta", "Ta", "Ta", "Ta", "Ta", "Ta", "Ta", "Ta", "Ta", "Ta", "Ta", "Ta", "Ta", "Ta"], "cell": [[9.9156, 0.0, 0.0], [0.0, 10.45196, 0.0], [0.0, 0.0, 19.384134]], "positions": [[1.894236, 3.07881, 15.076923], [3.283706, 1.064273, 16.367725], [3.313852, 4.16955, 17.258926], [1.668382, 2.124021, 18.364263], [9.922451, 0.007897, 19.390489], [3.30312, 3.117753, 1.03258], [1.65765, 1.072225, 2.137918], [1.687796, 4.177501, 3.029118], [3.077266, 2.162964, 4.31992], [1.067936, 0.46582, 14.011987], [4.110006, 3.677263, 12.721185], [2.487552, 1.55656, 11.829985], [2.494682, 4.737011, 10.724647], [0.833151, 2.620887, 9.698422], [2.47682, 0.504763, 8.672196], [2.48395, 3.685215, 7.566859], [0.861496, 1.564511, 6.675658], [3.903566, 4.775954, 5.384856], [3.546836, 8.30479, 15.076923], [4.936306, 6.290253, 16.367725], [4.966452, 9.39553, 17.258926], [3.320982, 7.350001, 18.364263], [1.659451, 5.233877, 19.390489], [4.95572, 8.343733, 1.03258], [3.31025, 6.298205, 2.137918], [3.340396, 9.403481, 3.029118], [4.729866, 7.388944, 4.31992], [2.720536, 5.6918, 14.011987], [5.762606, 8.903243, 12.721185], [4.140152, 6.78254, 11.829985], [4.147282, 9.962991, 10.724647], [2.485751, 7.846867, 9.698422], [4.12942, 5.730743, 8.672196], [4.13655, 8.911195, 7.566859], [2.514096, 6.790491, 6.675658], [5.556166, 10.001934, 5.384856], [5.199436, 3.07881, 15.076923], [6.588906, 1.064273, 16.367725], [6.619052, 4.16955, 17.258926], [4.973582, 2.124021, 18.364263], [3.312051, 0.007897, 19.390489], [6.60832, 3.117753, 1.03258], [4.96285, 1.072225, 2.137918], [4.992996, 4.177501, 3.029118], [6.382466, 2.162964, 4.31992], [4.373136, 0.46582, 14.011987], [7.415206, 3.677263, 12.721185], [5.792752, 1.55656, 11.829985], [5.799882, 4.737011, 10.724647], [4.138351, 2.620887, 9.698422], [5.78202, 0.504763, 8.672196], [5.78915, 3.685215, 7.566859], [4.166696, 1.564511, 6.675658], [7.208766, 4.775954, 5.384856], [6.852036, 8.30479, 15.076923], [8.241506, 6.290253, 16.367725], [8.271652, 9.39553, 17.258926], [6.626182, 7.350001, 18.364263], [4.964651, 5.233877, 19.390489], [8.26092, 8.343733, 1.03258], [6.61545, 6.298205, 2.137918], [6.645596, 9.403481, 3.029118], [8.035066, 7.388944, 4.31992], [6.025736, 5.6918, 14.011987], [9.067806, 8.903243, 12.721185], [7.445352, 6.78254, 11.829985], [7.452482, 9.962991, 10.724647], [5.790951, 7.846867, 9.698422], [7.43462, 5.730743, 8.672196], [7.44175, 8.911195, 7.566859], [5.819296, 6.790491, 6.675658], [8.861366, 10.001934, 5.384856], [8.504636, 3.07881, 15.076923], [9.894106, 1.064273, 16.367725], [9.924252, 4.16955, 17.258926], [8.278782, 2.124021, 18.364263], [6.617251, 0.007897, 19.390489], [9.91352, 3.117753, 1.03258], [8.26805, 1.072225, 2.137918], [8.298196, 4.177501, 3.029118], [9.687666, 2.162964, 4.31992], [7.678336, 0.46582, 14.011987], [0.804806, 3.677263, 12.721185], [9.097952, 1.55656, 11.829985], [9.105082, 4.737011, 10.724647], [7.443551, 2.620887, 9.698422], [9.08722, 0.504763, 8.672196], [9.09435, 3.685215, 7.566859], [7.471896, 1.564511, 6.675658], [0.598366, 4.775954, 5.384856], [0.241636, 8.30479, 15.076923], [1.631106, 6.290253, 16.367725], [1.661252, 9.39553, 17.258926], [0.015782, 7.350001, 18.364263], [8.269851, 5.233877, 19.390489], [1.65052, 8.343733, 1.03258], [9.92065, 6.298205, 2.137918], [0.035196, 9.403481, 3.029118], [1.424666, 7.388944, 4.31992], [9.330936, 5.6918, 14.011987], [2.457406, 8.903243, 12.721185], [0.834952, 6.78254, 11.829985], [0.842082, 9.962991, 10.724647], [9.096151, 7.846867, 9.698422], [0.82422, 5.730743, 8.672196], [0.83135, 8.911195, 7.566859], [9.124496, 6.790491, 6.675658], [2.250966, 10.001934, 5.384856]]}}, {"cell": "Σ5(310) tilt boundary with one Ag", "site": "in place of one Ta, 0.1 Å from site 2, 13 neighbours at 2.72–3.68 Å and the next at 4.47", "energy_from_the_grain_eV": -0.204, "k_mesh": [3, 3, 2], "energy_eV": -1071625.1963901783, "stress_GPa": [[4.2068, -0.3883, 0.1366], [-0.3883, 2.299, 0.0152], [0.1366, 0.0152, -0.2723]], "total_site_moment_bohr_magnetons": 0.0, "start_made_by": "relaxation in the learned potential PET-OMat", "start_angstrom": {"symbols": ["Ta", "Ta", "Ta", "Ta", "Ta", "Ta", "Ta", "Ta", "Ta", "Ta", "Ta", "Ta", "Ta", "Ta", "Ta", "Ta", "Ag", "Ta", "Ta", "Ta", "Ta", "Ta", "Ta", "Ta", "Ta", "Ta", "Ta", "Ta", "Ta", "Ta", "Ta", "Ta", "Ta", "Ta", "Ta", "Ta", "Ta", "Ta", "Ta", "Ta", "Ta", "Ta", "Ta", "Ta", "Ta", "Ta", "Ta", "Ta", "Ta", "Ta", "Ta", "Ta", "Ta", "Ta", "Ta", "Ta", "Ta", "Ta", "Ta", "Ta", "Ta", "Ta", "Ta", "Ta", "Ta", "Ta", "Ta", "Ta", "Ta", "Ta", "Ta", "Ta", "Ta", "Ta", "Ta", "Ta", "Ta", "Ta", "Ta", "Ta", "Ta", "Ta", "Ta", "Ta", "Ta", "Ta", "Ta", "Ta", "Ta", "Ta", "Ta", "Ta", "Ta", "Ta", "Ta", "Ta", "Ta", "Ta", "Ta", "Ta", "Ta", "Ta", "Ta", "Ta", "Ta", "Ta", "Ta", "Ta"], "cell": [[9.9156, 0.0, 0.0], [0.0, 10.45196, 0.0], [0.0, 0.0, 19.384134]], "positions": [[1.90762, 3.076888, 15.082432], [3.288548, 1.06117, 16.378129], [3.31761, 4.166073, 17.270897], [1.672595, 2.120637, 18.37011], [9.925149, 2.2e-05, 19.390969], [3.316214, 3.11268, 1.052153], [1.655892, 1.077356, 2.151608], [1.703805, 4.151254, 3.067095], [3.221758, 2.11942, 4.254661], [1.070691, 0.471104, 14.020026], [4.103983, 3.68152, 12.724482], [2.480168, 1.558865, 11.824842], [2.482759, 4.733436, 10.717743], [0.827368, 2.631551, 9.735355], [2.507805, 0.477241, 8.737974], [2.44488, 3.700274, 7.551817], [0.832733, 1.568112, 6.715627], [3.858185, 4.805179, 5.388876], [3.554565, 8.304282, 15.082163], [4.939356, 6.285897, 16.375459], [4.972336, 9.389947, 17.263648], [3.324852, 7.344409, 18.371769], [1.663154, 5.228014, 19.397378], [4.966965, 8.333241, 1.033904], [3.318574, 6.279829, 2.148804], [3.339646, 9.420639, 3.020657], [4.641494, 7.452392, 4.356009], [2.720771, 5.695528, 14.019608], [5.761778, 8.906999, 12.730608], [4.131485, 6.78192, 11.831561], [4.149217, 9.960859, 10.743842], [2.480909, 7.863684, 9.701965], [4.128176, 5.74162, 8.67014], [4.141649, 8.912874, 7.568141], [2.491486, 6.803666, 6.698145], [5.499068, 10.0849, 5.363525], [5.199223, 3.085283, 15.081041], [6.590698, 1.06336, 16.36905], [6.622508, 4.164539, 17.266526], [4.979675, 2.12016, 18.368326], [3.315234, 0.001715, 19.389799], [6.61305, 3.114429, 1.035909], [4.999024, 1.05677, 2.133828], [5.007106, 4.162723, 3.059995], [6.493964, 2.141467, 4.281776], [4.361647, 0.476035, 14.017516], [7.410327, 3.681368, 12.729673], [5.789632, 1.561893, 11.84428], [5.788125, 4.743149, 10.731706], [4.120692, 2.627234, 9.691105], [5.781048, 0.517131, 8.68095], [5.764538, 3.701825, 7.565579], [4.147551, 1.58247, 6.708765], [7.293763, 4.749778, 5.431549], [6.861478, 8.302444, 15.079857], [8.244236, 6.284729, 16.377066], [8.274276, 9.391599, 17.262429], [6.62914, 7.343993, 18.372544], [4.968168, 5.230322, 19.402826], [8.263282, 8.328923, 1.040819], [6.603514, 6.296215, 2.155366], [6.652948, 9.368936, 3.053251], [8.106951, 7.351493, 4.306287], [6.017138, 5.70056, 14.012847], [9.063552, 8.901182, 12.731773], [7.441195, 6.786634, 11.830034], [7.440948, 9.963858, 10.738249], [5.784061, 7.848278, 9.700356], [7.406031, 5.754623, 8.677517], [7.429599, 8.947386, 7.556091], [5.825709, 6.792281, 6.646488], [8.783467, 10.00696, 5.325205], [8.506768, 3.083433, 15.083416], [9.897136, 1.062631, 16.371127], [9.931393, 4.163712, 17.266421], [8.285302, 2.120044, 18.363672], [6.623456, -0.000991, 19.389819], [9.929296, 3.109449, 1.047511], [8.282174, 1.054911, 2.132765], [8.293167, 4.171436, 3.0199], [9.752803, 2.190644, 4.266082], [7.685916, 0.47219, 14.018564], [0.798726, 3.683188, 12.739494], [9.092983, 1.558996, 11.828615], [9.097306, 4.736697, 10.724903], [7.432893, 2.627209, 9.708115], [9.065492, 0.511799, 8.703445], [9.06888, 3.742495, 7.621131], [7.478065, 1.593023, 6.687429], [0.497281, 4.840887, 5.358401], [0.246539, 8.305384, 15.081213], [1.635235, 6.287027, 16.375142], [1.664942, 9.391227, 17.265218], [0.019419, 7.344795, 18.370586], [8.274706, 5.227105, 19.39279], [1.648176, 8.332609, 1.032365], [9.93551, 6.282234, 2.139623], [0.044546, 9.413582, 3.041612], [1.452087, 7.399334, 4.319693], [9.322367, 5.702555, 14.014761], [2.450612, 8.89778, 12.73712], [0.829402, 6.783604, 11.834351], [0.837606, 9.968796, 10.728084], [9.091086, 7.876845, 9.694039], [0.81877, 5.729178, 8.688377], [0.830494, 8.939631, 7.56634], [9.123061, 6.827789, 6.711783], [2.318611, 9.964683, 5.413223]]}, "relaxed_by_dft_angstrom": {"symbols": ["Ta", "Ta", "Ta", "Ta", "Ta", "Ta", "Ta", "Ta", "Ta", "Ta", "Ta", "Ta", "Ta", "Ta", "Ta", "Ta", "Ag", "Ta", "Ta", "Ta", "Ta", "Ta", "Ta", "Ta", "Ta", "Ta", "Ta", "Ta", "Ta", "Ta", "Ta", "Ta", "Ta", "Ta", "Ta", "Ta", "Ta", "Ta", "Ta", "Ta", "Ta", "Ta", "Ta", "Ta", "Ta", "Ta", "Ta", "Ta", "Ta", "Ta", "Ta", "Ta", "Ta", "Ta", "Ta", "Ta", "Ta", "Ta", "Ta", "Ta", "Ta", "Ta", "Ta", "Ta", "Ta", "Ta", "Ta", "Ta", "Ta", "Ta", "Ta", "Ta", "Ta", "Ta", "Ta", "Ta", "Ta", "Ta", "Ta", "Ta", "Ta", "Ta", "Ta", "Ta", "Ta", "Ta", "Ta", "Ta", "Ta", "Ta", "Ta", "Ta", "Ta", "Ta", "Ta", "Ta", "Ta", "Ta", "Ta", "Ta", "Ta", "Ta", "Ta", "Ta", "Ta", "Ta", "Ta", "Ta"], "cell": [[9.9156, 0.0, 0.0], [0.0, 10.45196, 0.0], [0.0, 0.0, 19.384134]], "positions": [[2.001292, 3.041604, 15.088418], [3.317728, 1.054678, 16.416465], [3.315194, 4.209888, 17.291074], [1.683719, 2.143764, 18.384806], [9.935979, 0.03145, 19.404117], [3.328895, 3.131687, 1.068148], [1.663659, 1.115706, 2.157974], [1.755869, 4.169964, 3.102215], [3.320582, 2.100065, 4.227252], [1.048598, 0.495351, 13.991023], [4.112576, 3.638377, 12.698586], [2.434215, 1.571127, 11.794118], [2.459405, 4.712488, 10.722287], [0.807448, 2.617109, 9.725042], [2.491104, 0.448671, 8.735344], [2.404416, 3.676727, 7.502998], [0.812999, 1.50125, 6.725645], [3.859661, 4.795975, 5.386582], [3.511348, 8.311135, 15.088182], [4.954792, 6.301993, 16.365515], [5.010876, 9.391327, 17.240118], [3.336194, 7.368582, 18.353189], [1.68624, 5.241969, 19.395278], [4.984203, 8.354589, 1.042772], [3.329701, 6.297877, 2.140929], [3.34295, 9.470378, 3.016659], [4.603098, 7.469735, 4.338332], [2.823942, 5.640789, 14.031107], [5.716288, 8.910114, 12.793472], [4.125667, 6.776991, 11.821983], [4.15244, 9.938035, 10.766856], [2.47082, 7.822852, 9.710277], [4.114666, 5.711054, 8.646352], [4.141975, 8.867891, 7.593983], [2.483836, 6.805846, 6.687053], [5.469383, 10.072419, 5.391946], [5.106909, 3.149032, 15.121676], [6.575129, 1.082407, 16.322971], [6.623186, 4.182592, 17.270429], [5.011227, 2.141597, 18.358398], [3.338053, 0.019376, 19.387058], [6.631328, 3.129129, 1.031984], [5.040129, 1.064203, 2.115538], [5.039955, 4.191787, 3.059438], [6.523818, 2.122583, 4.265308], [4.222828, 0.533374, 13.9823], [7.391385, 3.67297, 12.708332], [5.790569, 1.533046, 11.854921], [5.773891, 4.721637, 10.70553], [4.093254, 2.608377, 9.676739], [5.760408, 0.491521, 8.685116], [5.745534, 3.670217, 7.54872], [4.087047, 1.552365, 6.725577], [7.340029, 4.698475, 5.453201], [6.969012, 8.256376, 15.085391], [8.281965, 6.273628, 16.420537], [8.26464, 9.435421, 17.287385], [6.638751, 7.365972, 18.379983], [4.985494, 5.256077, 19.40617], [8.272637, 8.350627, 1.054783], [6.611456, 6.325667, 2.153291], [6.676329, 9.386324, 3.09171], [8.197733, 7.321834, 4.273178], [6.020516, 5.704312, 13.997968], [9.08504, 8.85535, 12.706165], [7.392708, 6.796906, 11.803449], [7.412642, 9.943308, 10.75386], [5.769479, 7.829136, 9.703467], [7.376749, 5.732752, 8.662572], [7.406124, 8.934443, 7.558245], [5.824979, 6.775311, 6.612034], [8.753506, 10.007115, 5.302524], [8.478096, 3.087201, 15.076648], [9.910203, 1.075175, 16.369338], [9.969092, 4.162238, 17.245036], [8.292507, 2.143286, 18.353651], [6.641338, 0.016694, 19.392544], [9.957352, 3.131488, 1.062024], [8.305391, 1.06974, 2.146397], [8.300806, 4.223258, 3.009438], [9.706108, 2.247697, 4.322657], [7.792606, 0.409734, 14.02742], [0.752029, 3.688355, 12.798615], [9.079648, 1.556452, 11.820041], [9.093135, 4.723784, 10.73343], [7.420548, 2.602487, 9.701401], [9.038433, 0.473998, 8.708907], [9.068308, 3.711723, 7.625243], [7.4652, 1.57407, 6.697709], [0.439927, 4.896014, 5.356484], [0.149474, 8.380917, 15.131257], [1.620286, 6.306994, 16.333178], [1.664175, 9.411128, 17.27449], [0.051567, 7.367222, 18.363426], [8.300353, 5.23964, 19.388486], [1.667243, 8.3611, 1.02407], [9.982589, 6.287674, 2.112118], [0.078166, 9.42697, 3.031826], [1.452343, 7.397723, 4.300245], [9.182748, 5.761554, 13.981999], [2.433246, 8.888695, 12.727383], [0.839388, 6.744605, 11.852955], [0.83012, 9.95147, 10.717887], [9.082453, 7.8525, 9.696601], [0.814664, 5.694673, 8.679377], [0.825542, 8.912901, 7.576856], [9.076486, 6.826619, 6.738994], [2.371183, 9.920648, 5.455457]]}}, {"cell": "Σ5(310) tilt boundary with one Ag", "site": "in place of one Ta, 0.3 Å from site 1, with like sites only 2.94 Å apart, 10 neighbours at 2.69–3.30 Å and the next at 3.56", "energy_from_the_grain_eV": -0.189, "k_mesh": [3, 3, 2], "energy_eV": -1071625.179485059, "stress_GPa": [[3.9397, -0.4068, -0.0048], [-0.4068, 2.2566, 0.07], [-0.0048, 0.07, -0.0839]], "total_site_moment_bohr_magnetons": 0.0, "start_made_by": "relaxation in the learned potential PET-OMat", "start_angstrom": {"symbols": ["Ta", "Ta", "Ta", "Ta", "Ta", "Ta", "Ta", "Ta", "Ta", "Ta", "Ta", "Ta", "Ta", "Ta", "Ta", "Ta", "Ta", "Ta", "Ta", "Ta", "Ta", "Ta", "Ta", "Ta", "Ta", "Ta", "Ta", "Ta", "Ta", "Ta", "Ta", "Ta", "Ta", "Ta", "Ta", "Ta", "Ta", "Ta", "Ta", "Ta", "Ta", "Ta", "Ta", "Ta", "Ta", "Ta", "Ta", "Ta", "Ta", "Ta", "Ta", "Ta", "Ta", "Ta", "Ta", "Ta", "Ta", "Ta", "Ta", "Ta", "Ta", "Ta", "Ta", "Ta", "Ta", "Ta", "Ta", "Ta", "Ta", "Ta", "Ta", "Ta", "Ta", "Ta", "Ta", "Ta", "Ta", "Ta", "Ta", "Ta", "Ta", "Ta", "Ta", "Ta", "Ta", "Ta", "Ta", "Ta", "Ta", "Ta", "Ta", "Ta", "Ta", "Ta", "Ta", "Ta", "Ta", "Ta", "Ta", "Ag", "Ta", "Ta", "Ta", "Ta", "Ta", "Ta", "Ta", "Ta"], "cell": [[9.9156, 0.0, 0.0], [0.0, 10.45196, 0.0], [0.0, 0.0, 19.384134]], "positions": [[2.056031, 2.940529, 15.024597], [3.306259, 1.042317, 16.411353], [3.316677, 4.178279, 17.253381], [1.660984, 2.120683, 18.370718], [9.914486, 0.004267, 19.397779], [3.298685, 3.120161, 1.039411], [1.652502, 1.075499, 2.144636], [1.682984, 4.181268, 3.032584], [3.07593, 2.174379, 4.332272], [1.126554, 0.369372, 14.046943], [4.142895, 3.647764, 12.698208], [2.473794, 1.569626, 11.859595], [2.481815, 4.735151, 10.753936], [0.836813, 2.628383, 9.736284], [2.480095, 0.517715, 8.689039], [2.490032, 3.689309, 7.57867], [0.871404, 1.568485, 6.685675], [3.919126, 4.778897, 5.398178], [3.487152, 8.298415, 15.107304], [4.950575, 6.305407, 16.387316], [4.950372, 9.398244, 17.292582], [3.297997, 7.340141, 18.365331], [1.654587, 5.229947, 19.381407], [4.948177, 8.342568, 1.04311], [3.300296, 6.302487, 2.142781], [3.332052, 9.407333, 3.029542], [4.714847, 7.407904, 4.329532], [2.891513, 5.614047, 14.04614], [5.769119, 8.896023, 12.719756], [4.149006, 6.787937, 11.795833], [4.155499, 9.979065, 10.723292], [2.499533, 7.853973, 9.690777], [4.138755, 5.730142, 8.662763], [4.146759, 8.9163, 7.561392], [2.51923, 6.789443, 6.677943], [5.553632, 10.018166, 5.390165], [5.218475, 3.110303, 15.07338], [6.583578, 1.068695, 16.392099], [6.63534, 4.192714, 17.272043], [4.979143, 2.136906, 18.392008], [3.302677, 0.006215, 19.405974], [6.607428, 3.122405, 1.04327], [4.96088, 1.075769, 2.152227], [4.98709, 4.186792, 3.032217], [6.371969, 2.183102, 4.334636], [4.359514, 0.466519, 14.025685], [7.386765, 3.657811, 12.720974], [5.802604, 1.545149, 11.827044], [5.81301, 4.742868, 10.711903], [4.142147, 2.624121, 9.701139], [5.79633, 0.514307, 8.676216], [5.804667, 3.687766, 7.570794], [4.173457, 1.573807, 6.686371], [7.233945, 4.771157, 5.399389], [6.746307, 8.371875, 15.1535], [8.235501, 6.282286, 16.344278], [8.272184, 9.380555, 17.262095], [6.622903, 7.354324, 18.376662], [4.958561, 5.238328, 19.403751], [8.253772, 8.344529, 1.04054], [6.610975, 6.3048, 2.145835], [6.642073, 9.40385, 3.04051], [8.048174, 7.387612, 4.323238], [5.952364, 5.739852, 14.000637], [9.055296, 8.917466, 12.73912], [7.415921, 6.804958, 11.773003], [7.468432, 9.961835, 10.73831], [5.794952, 7.864688, 9.674558], [7.444265, 5.739138, 8.681547], [7.452964, 8.92092, 7.565345], [5.835375, 6.791843, 6.667888], [8.885975, 9.994688, 5.398061], [8.45274, 3.086853, 15.115598], [9.879576, 1.072444, 16.345588], [9.937977, 4.146192, 17.253684], [8.284242, 2.126123, 18.366763], [6.616714, 0.013413, 19.408544], [9.911908, 3.119302, 1.032769], [8.263135, 1.076137, 2.145988], [8.297388, 4.182888, 3.030406], [9.687744, 2.170675, 4.330409], [7.644456, 0.501097, 14.019071], [0.802755, 3.742229, 12.812108], [9.137634, 1.579651, 11.882793], [9.122857, 4.731135, 10.73892], [7.463569, 2.626746, 9.721387], [9.097962, 0.515797, 8.689357], [9.108744, 3.685259, 7.581766], [7.489463, 1.567434, 6.67847], [0.606759, 4.774667, 5.39884], [0.222136, 8.324727, 15.126061], [1.627166, 6.247087, 16.331009], [1.634234, 9.388361, 17.261757], [0.000927, 7.3247, 18.33121], [8.265265, 5.241378, 19.38663], [1.640858, 8.337316, 1.029149], [9.91745, 6.298861, 2.133568], [0.028633, 9.40488, 3.025516], [1.412173, 7.398647, 4.329314], [9.123153, 5.787571, 13.843649], [2.480939, 8.882983, 12.705591], [0.893321, 6.802832, 11.799874], [0.845388, 9.95536, 10.746977], [9.111795, 7.853039, 9.708924], [0.833881, 5.737572, 8.699195], [0.841663, 8.919649, 7.572848], [9.135666, 6.793241, 6.68401], [2.257525, 10.005318, 5.391422]]}, "relaxed_by_dft_angstrom": {"symbols": ["Ta", "Ta", "Ta", "Ta", "Ta", "Ta", "Ta", "Ta", "Ta", "Ta", "Ta", "Ta", "Ta", "Ta", "Ta", "Ta", "Ta", "Ta", "Ta", "Ta", "Ta", "Ta", "Ta", "Ta", "Ta", "Ta", "Ta", "Ta", "Ta", "Ta", "Ta", "Ta", "Ta", "Ta", "Ta", "Ta", "Ta", "Ta", "Ta", "Ta", "Ta", "Ta", "Ta", "Ta", "Ta", "Ta", "Ta", "Ta", "Ta", "Ta", "Ta", "Ta", "Ta", "Ta", "Ta", "Ta", "Ta", "Ta", "Ta", "Ta", "Ta", "Ta", "Ta", "Ta", "Ta", "Ta", "Ta", "Ta", "Ta", "Ta", "Ta", "Ta", "Ta", "Ta", "Ta", "Ta", "Ta", "Ta", "Ta", "Ta", "Ta", "Ta", "Ta", "Ta", "Ta", "Ta", "Ta", "Ta", "Ta", "Ta", "Ta", "Ta", "Ta", "Ta", "Ta", "Ta", "Ta", "Ta", "Ta", "Ag", "Ta", "Ta", "Ta", "Ta", "Ta", "Ta", "Ta", "Ta"], "cell": [[9.9156, 0.0, 0.0], [0.0, 10.45196, 0.0], [0.0, 0.0, 19.384134]], "positions": [[2.131398, 2.940806, 15.036902], [3.328302, 1.010191, 16.418944], [3.328508, 4.165427, 17.288803], [1.642319, 2.113323, 18.341915], [9.915464, -0.002461, 19.379408], [3.294754, 3.101992, 1.054586], [1.632153, 1.072002, 2.155177], [1.690049, 4.164871, 3.050815], [3.1295, 2.142984, 4.317519], [1.289974, 0.312827, 14.053092], [4.132465, 3.670684, 12.717253], [2.471744, 1.591863, 11.839236], [2.471738, 4.742976, 10.77659], [0.834743, 2.630703, 9.746447], [2.466126, 0.522454, 8.678078], [2.477002, 3.687943, 7.583734], [0.893409, 1.554171, 6.648074], [3.871183, 4.798726, 5.389379], [3.469415, 8.331568, 15.112417], [4.921531, 6.293418, 16.360048], [4.965151, 9.387782, 17.305646], [3.316141, 7.344381, 18.374095], [1.650904, 5.217977, 19.382863], [4.963706, 8.328031, 1.038013], [3.316125, 6.275204, 2.138002], [3.326732, 9.413618, 3.00324], [4.666539, 7.419221, 4.328455], [2.758559, 5.660831, 14.007505], [5.76122, 8.907297, 12.706905], [4.161043, 6.775129, 11.80618], [4.155496, 9.986871, 10.7128], [2.499017, 7.865511, 9.689341], [4.141314, 5.72892, 8.667736], [4.165056, 8.906934, 7.575143], [2.509476, 6.808567, 6.701394], [5.546048, 10.006833, 5.398681], [5.195109, 3.121716, 15.111638], [6.582598, 1.052325, 16.41917], [6.606979, 4.208098, 17.309323], [4.975949, 2.127654, 18.400113], [3.295267, 0.002439, 19.4055], [6.610445, 3.107231, 1.044437], [4.97588, 1.062851, 2.140984], [5.001278, 4.162026, 3.055613], [6.43967, 2.128255, 4.307923], [4.34588, 0.5036, 13.991059], [7.380035, 3.64288, 12.694297], [5.770869, 1.574307, 11.782579], [5.809299, 4.763584, 10.719749], [4.129964, 2.64831, 9.693154], [5.799522, 0.511377, 8.687908], [5.798447, 3.702716, 7.569267], [4.171123, 1.577787, 6.695913], [7.287568, 4.740178, 5.409638], [6.71567, 8.388224, 15.14048], [8.220728, 6.286008, 16.324186], [8.308051, 9.365539, 17.22092], [6.633723, 7.346891, 18.36002], [4.966403, 5.234547, 19.416164], [8.266601, 8.333643, 1.040187], [6.60601, 6.297837, 2.154134], [6.651494, 9.398459, 3.04151], [8.057473, 7.382553, 4.325187], [5.975218, 5.728151, 13.980633], [9.02138, 8.953207, 12.830002], [7.424477, 6.831449, 11.793122], [7.492191, 9.972754, 10.768665], [5.798996, 7.865084, 9.685823], [7.445547, 5.745161, 8.674195], [7.456593, 8.91467, 7.577605], [5.842999, 6.785625, 6.645588], [8.815708, 10.036225, 5.377894], [8.281803, 3.17695, 15.172216], [9.859515, 1.100025, 16.238147], [9.921346, 4.153907, 17.231026], [8.310556, 2.122165, 18.329657], [6.638121, 0.000875, 19.392385], [9.919512, 3.108519, 1.025472], [8.290099, 1.050252, 2.121555], [8.290448, 4.189452, 3.006787], [9.604695, 2.198995, 4.340364], [7.47231, 0.600289, 13.969599], [0.779862, 3.73148, 12.850752], [9.151946, 1.57616, 11.931652], [9.137324, 4.732465, 10.747518], [7.472584, 2.637513, 9.726134], [9.109405, 0.522258, 8.693483], [9.130132, 3.672981, 7.592006], [7.473818, 1.5818, 6.706722], [0.58497, 4.778539, 5.405198], [0.401363, 8.230206, 15.075971], [1.671137, 6.235015, 16.406174], [1.612662, 9.406683, 17.260578], [-0.000169, 7.324527, 18.337416], [8.271696, 5.236443, 19.386687], [1.632373, 8.332409, 1.032817], [9.931367, 6.287051, 2.132887], [0.046294, 9.38096, 3.050211], [1.483303, 7.34897, 4.307091], [9.121906, 5.807896, 13.832146], [2.507797, 8.84674, 12.664958], [0.846224, 6.827673, 11.793818], [0.829834, 9.972353, 10.758727], [9.097947, 7.866115, 9.720922], [0.828954, 5.743957, 8.714002], [0.823086, 8.93649, 7.567943], [9.13312, 6.796071, 6.690974], [2.342189, 9.95402, 5.41265]]}}, {"cell": "Σ5(310) tilt boundary with one Ag", "site": "in place of one Ta, 0.1 Å from site 3, 13 neighbours at 2.82–3.43 Å and the next at 3.94", "energy_from_the_grain_eV": -0.005, "k_mesh": [3, 3, 2], "energy_eV": -1071624.9971501366, "stress_GPa": [[4.117, -0.4796, 0.2208], [-0.4796, 2.3455, -0.1071], [0.2208, -0.1071, -0.3292]], "total_site_moment_bohr_magnetons": 0.0, "start_made_by": "relaxation in the learned potential PET-OMat", "start_angstrom": {"symbols": ["Ta", "Ta", "Ta", "Ta", "Ta", "Ta", "Ta", "Ta", "Ta", "Ta", "Ta", "Ta", "Ta", "Ta", "Ta", "Ta", "Ta", "Ta", "Ta", "Ta", "Ta", "Ta", "Ta", "Ta", "Ta", "Ta", "Ta", "Ta", "Ta", "Ta", "Ta", "Ta", "Ta", "Ta", "Ta", "Ta", "Ta", "Ta", "Ta", "Ta", "Ta", "Ta", "Ta", "Ta", "Ta", "Ta", "Ta", "Ta", "Ta", "Ta", "Ta", "Ta", "Ta", "Ta", "Ta", "Ta", "Ta", "Ta", "Ta", "Ta", "Ta", "Ta", "Ta", "Ta", "Ta", "Ag", "Ta", "Ta", "Ta", "Ta", "Ta", "Ta", "Ta", "Ta", "Ta", "Ta", "Ta", "Ta", "Ta", "Ta", "Ta", "Ta", "Ta", "Ta", "Ta", "Ta", "Ta", "Ta", "Ta", "Ta", "Ta", "Ta", "Ta", "Ta", "Ta", "Ta", "Ta", "Ta", "Ta", "Ta", "Ta", "Ta", "Ta", "Ta", "Ta", "Ta", "Ta", "Ta"], "cell": [[9.9156, 0.0, 0.0], [0.0, 10.45196, 0.0], [0.0, 0.0, 19.384134]], "positions": [[1.840267, 3.118607, 15.093784], [3.265605, 1.101096, 16.353593], [3.309582, 4.184053, 17.253242], [1.656699, 2.148437, 18.360288], [9.908687, 0.030625, 19.39796], [3.290106, 3.137962, 1.032699], [1.648435, 1.093264, 2.143234], [1.683909, 4.193576, 3.029866], [3.071288, 2.17452, 4.331714], [1.071782, 0.447409, 14.022439], [4.127112, 3.687642, 12.744829], [2.514238, 1.531608, 11.857139], [2.517817, 4.724798, 10.7375], [0.861042, 2.589276, 9.703858], [2.492992, 0.491394, 8.680841], [2.500013, 3.666779, 7.567718], [0.871422, 1.556339, 6.676976], [3.943258, 4.75431, 5.4023], [3.496442, 8.347054, 15.119785], [4.901693, 6.313952, 16.357946], [4.924046, 9.436864, 17.290753], [3.304801, 7.367626, 18.373856], [1.64449, 5.255479, 19.395803], [4.941517, 8.359885, 1.041837], [3.295286, 6.320261, 2.14462], [3.332969, 9.414184, 3.034005], [4.72986, 7.396236, 4.335871], [2.691944, 5.726725, 14.006333], [5.786668, 8.872438, 12.71792], [4.174158, 6.742418, 11.849201], [4.164656, 9.934754, 10.742766], [2.505702, 7.826099, 9.715003], [4.14583, 5.71631, 8.679414], [4.146835, 8.894385, 7.573364], [2.530575, 6.768828, 6.664153], [5.571724, 9.997662, 5.394239], [5.26481, 3.045355, 15.055749], [6.587958, 1.079641, 16.398237], [6.605093, 4.212577, 17.24397], [4.95576, 2.152067, 18.372115], [3.294746, 0.031414, 19.404222], [6.598437, 3.139676, 1.031534], [4.951981, 1.092449, 2.145202], [4.985178, 4.194884, 3.023428], [6.366777, 2.183568, 4.336398], [4.438492, 0.403585, 14.04848], [7.422124, 3.672817, 12.6969], [5.798558, 1.545197, 11.846535], [5.774831, 4.670351, 10.690821], [4.143073, 2.591365, 9.712021], [5.795862, 0.477995, 8.684947], [5.809569, 3.672601, 7.584963], [4.184515, 1.555654, 6.682206], [7.216877, 4.768816, 5.383584], [6.700218, 8.377444, 15.168391], [8.230506, 6.335285, 16.343716], [8.259713, 9.419568, 17.266769], [6.60492, 7.373312, 18.365026], [4.951687, 5.25062, 19.39484], [8.247687, 8.362045, 1.036989], [6.604942, 6.318202, 2.140182], [6.638345, 9.419133, 3.030361], [8.025829, 7.40688, 4.331245], [6.131139, 5.642604, 14.098252], [9.057898, 8.899594, 12.726294], [7.504402, 6.710866, 11.764173], [7.472724, 9.96136, 10.723549], [5.788386, 7.842386, 9.683874], [7.454278, 5.714163, 8.664242], [7.457112, 8.898084, 7.57496], [5.83644, 6.778924, 6.690485], [8.87289, 10.004839, 5.390241], [8.474505, 3.107846, 15.067327], [9.882128, 1.095238, 16.36539], [9.904615, 4.203413, 17.25962], [8.271273, 2.155099, 18.372871], [6.605394, 0.032479, 19.407757], [9.903534, 3.139576, 1.033125], [8.256707, 1.094756, 2.144808], [8.290741, 4.195253, 3.024962], [9.675103, 2.185577, 4.331531], [7.664681, 0.450702, 14.030262], [0.809621, 3.661297, 12.705807], [9.108107, 1.533611, 11.836854], [9.158156, 4.690261, 10.686064], [7.458828, 2.612835, 9.702411], [9.103491, 0.480024, 8.67958], [9.110363, 3.675079, 7.579617], [7.483257, 1.555033, 6.679369], [0.610135, 4.77325, 5.39298], [0.218612, 8.314093, 15.084448], [1.624629, 6.307782, 16.37735], [1.635001, 9.42671, 17.267549], [-0.008404, 7.372312, 18.366942], [8.255421, 5.257194, 19.394759], [1.63568, 8.363236, 1.038851], [9.910357, 6.318262, 2.142021], [0.028429, 9.423282, 3.028846], [1.397228, 7.41277, 4.335635], [9.387051, 5.663325, 14.050123], [2.462375, 8.860638, 12.724008], [0.848377, 6.770754, 11.825215], [0.852535, 9.942406, 10.741792], [9.156148, 7.857445, 9.647887], [0.847828, 5.716853, 8.672912], [0.855243, 8.895406, 7.561031], [9.129326, 6.778289, 6.6841], [2.275346, 10.000823, 5.400044]]}, "relaxed_by_dft_angstrom": {"symbols": ["Ta", "Ta", "Ta", "Ta", "Ta", "Ta", "Ta", "Ta", "Ta", "Ta", "Ta", "Ta", "Ta", "Ta", "Ta", "Ta", "Ta", "Ta", "Ta", "Ta", "Ta", "Ta", "Ta", "Ta", "Ta", "Ta", "Ta", "Ta", "Ta", "Ta", "Ta", "Ta", "Ta", "Ta", "Ta", "Ta", "Ta", "Ta", "Ta", "Ta", "Ta", "Ta", "Ta", "Ta", "Ta", "Ta", "Ta", "Ta", "Ta", "Ta", "Ta", "Ta", "Ta", "Ta", "Ta", "Ta", "Ta", "Ta", "Ta", "Ta", "Ta", "Ta", "Ta", "Ta", "Ta", "Ag", "Ta", "Ta", "Ta", "Ta", "Ta", "Ta", "Ta", "Ta", "Ta", "Ta", "Ta", "Ta", "Ta", "Ta", "Ta", "Ta", "Ta", "Ta", "Ta", "Ta", "Ta", "Ta", "Ta", "Ta", "Ta", "Ta", "Ta", "Ta", "Ta", "Ta", "Ta", "Ta", "Ta", "Ta", "Ta", "Ta", "Ta", "Ta", "Ta", "Ta", "Ta", "Ta"], "cell": [[9.9156, 0.0, 0.0], [0.0, 10.45196, 0.0], [0.0, 0.0, 19.384134]], "positions": [[1.703301, 3.179756, 15.121982], [3.225139, 1.096923, 16.290756], [3.317052, 4.14881, 17.231826], [1.661204, 2.13115, 18.338908], [9.908326, 0.005881, 19.39657], [3.299303, 3.118739, 1.025257], [1.671066, 1.045647, 2.126471], [1.666291, 4.202952, 2.985295], [2.955729, 2.22523, 4.338562], [1.078583, 0.452497, 14.019189], [4.116762, 3.73398, 12.816478], [2.538774, 1.552047, 11.87749], [2.542883, 4.749247, 10.754009], [0.874752, 2.604565, 9.705439], [2.507318, 0.512048, 8.680318], [2.537562, 3.660691, 7.593111], [0.850788, 1.588583, 6.710008], [3.901074, 4.768786, 5.403689], [3.426385, 8.393434, 15.177813], [4.877354, 6.272502, 16.327065], [4.886934, 9.434913, 17.317958], [3.308602, 7.345712, 18.371886], [1.643029, 5.239965, 19.398689], [4.925297, 8.333037, 1.045264], [3.315366, 6.295948, 2.137716], [3.354442, 9.380795, 3.078736], [4.839155, 7.32695, 4.292656], [2.560485, 5.827129, 13.946977], [5.829911, 8.881655, 12.69593], [4.185468, 6.768967, 11.856537], [4.169891, 9.958265, 10.738269], [2.504925, 7.852358, 9.708385], [4.148489, 5.737199, 8.693195], [4.136414, 8.929971, 7.569491], [2.53712, 6.787845, 6.682896], [5.715847, 9.928086, 5.434552], [5.4007, 2.994534, 15.051748], [6.595028, 1.015789, 16.415497], [6.599219, 4.204477, 17.264648], [4.939988, 2.129602, 18.362223], [3.290853, 0.017137, 19.410102], [6.59626, 3.112789, 1.049769], [4.923113, 1.09015, 2.169863], [4.990024, 4.169743, 3.049518], [6.426749, 2.155278, 4.332137], [4.504213, 0.388282, 14.031199], [7.440684, 3.661994, 12.681224], [5.769645, 1.590549, 11.828983], [5.767837, 4.683987, 10.705643], [4.14096, 2.611139, 9.714569], [5.783289, 0.501234, 8.674773], [5.78965, 3.680885, 7.583237], [4.211264, 1.540898, 6.625723], [7.119785, 4.820404, 5.350809], [6.620811, 8.40793, 15.19116], [8.213335, 6.330061, 16.327366], [8.269175, 9.378773, 17.255661], [6.597957, 7.348329, 18.34906], [4.951242, 5.223019, 19.383926], [8.252002, 8.34034, 1.032164], [6.623237, 6.270918, 2.124479], [6.619188, 9.424194, 2.989924], [7.927877, 7.445468, 4.337024], [6.183006, 5.631348, 14.082296], [9.034156, 8.908622, 12.768733], [7.506941, 6.717606, 11.748615], [7.491479, 9.990887, 10.737529], [5.798894, 7.857027, 9.685348], [7.459558, 5.722926, 8.643203], [7.490021, 8.883992, 7.608446], [5.828889, 6.809746, 6.71143], [8.853004, 10.005673, 5.409809], [8.439633, 3.149851, 15.092152], [9.860115, 1.086854, 16.355911], [9.869377, 4.204594, 17.294656], [8.267179, 2.129124, 18.376422], [6.593967, 0.013865, 19.408181], [9.890112, 3.111202, 1.035595], [8.272101, 1.071521, 2.141315], [8.315663, 4.160225, 3.058209], [9.783134, 2.111756, 4.291368], [7.600113, 0.507445, 13.987731], [0.824149, 3.685524, 12.670663], [9.121261, 1.547907, 11.831148], [9.160057, 4.710063, 10.657153], [7.4544, 2.638282, 9.69626], [9.105373, 0.494707, 8.700668], [9.096264, 3.70966, 7.565375], [7.483758, 1.571659, 6.707731], [0.73405, 4.712544, 5.41584], [0.312872, 8.281784, 15.088366], [1.626535, 6.263599, 16.40072], [1.62578, 9.432242, 17.296097], [-0.018208, 7.355344, 18.372311], [8.249103, 5.240538, 19.404494], [1.640242, 8.338843, 1.06092], [9.882406, 6.315946, 2.164389], [0.027627, 9.403188, 3.050192], [1.444031, 7.392062, 4.331537], [9.427546, 5.678214, 14.026625], [2.491486, 8.872495, 12.727525], [0.826273, 6.820388, 11.798989], [0.851435, 9.962536, 10.757181], [9.157283, 7.86881, 9.640916], [0.847408, 5.729376, 8.651328], [0.853671, 8.903772, 7.563183], [9.162538, 6.772516, 6.630896], [2.169241, 10.064659, 5.376338]]}}, {"cell": "clean Σ5(210) tilt boundary", "k_mesh": [3, 5, 2], "energy_eV": -835308.8032134116, "stress_GPa": [[0.7953, 0.0157, -0.1755], [0.0157, 1.0416, 0.3076], [-0.1755, 0.3076, 0.9779]], "total_site_moment_bohr_magnetons": 0.0, "start_made_by": "relaxation in the learned potential PET-OMat", "start_angstrom": {"symbols": ["Ta", "Ta", "Ta", "Ta", "Ta", "Ta", "Ta", "Ta", "Ta", "Ta", "Ta", "Ta", "Ta", "Ta", "Ta", "Ta", "Ta", "Ta", "Ta", "Ta", "Ta", "Ta", "Ta", "Ta", "Ta", "Ta", "Ta", "Ta", "Ta", "Ta", "Ta", "Ta", "Ta", "Ta", "Ta", "Ta", "Ta", "Ta", "Ta", "Ta", "Ta", "Ta", "Ta", "Ta", "Ta", "Ta", "Ta", "Ta", "Ta", "Ta", "Ta", "Ta", "Ta", "Ta", "Ta", "Ta", "Ta", "Ta", "Ta", "Ta", "Ta", "Ta", "Ta", "Ta", "Ta", "Ta", "Ta", "Ta", "Ta", "Ta", "Ta", "Ta", "Ta", "Ta", "Ta", "Ta", "Ta", "Ta", "Ta", "Ta", "Ta", "Ta", "Ta", "Ta"], "cell": [[9.9156, 0.0, 0.0], [0.0, 7.390652, -0.0], [-0.110173, -1.354953, 21.16825]], "positions": [[2.331821, 5.720113, 16.46456], [0.707757, 3.437848, 17.27122], [2.367544, 1.198331, 17.72173], [0.707716, -0.966713, 18.577754], [2.358245, 4.180233, 19.387665], [0.709623, 1.94522, 20.054784], [2.362654, -0.242961, 20.779695], [0.817582, 6.259807, 0.418793], [2.470614, 4.071626, 1.143704], [0.821991, 1.836613, 1.810823], [2.47252, 6.983559, 2.620734], [0.812692, 4.818515, 3.476759], [2.47248, 2.578999, 3.927269], [0.848415, 0.296733, 4.733928], [2.388651, 2.924441, 15.149951], [0.732901, 0.554519, 15.19056], [2.448808, 5.698879, 13.828199], [0.764346, 3.420771, 13.027837], [2.407358, 1.151519, 12.613244], [0.765947, 6.351472, 11.695096], [2.420421, 4.150055, 10.894097], [0.759815, 1.866792, 10.304392], [2.41429, -0.334626, 9.503392], [0.772878, 4.865328, 8.585244], [2.41589, 2.596075, 8.170651], [0.731429, 0.317967, 7.370289], [2.447335, 5.462327, 6.007928], [0.791585, 3.092405, 6.048538], [5.637021, 5.720113, 16.46456], [4.012957, 3.437848, 17.27122], [5.672744, 1.198331, 17.72173], [4.012916, -0.966713, 18.577754], [5.663445, 4.180233, 19.387665], [4.014823, 1.94522, 20.054784], [5.667854, -0.242961, 20.779695], [4.122782, 6.259807, 0.418793], [5.775814, 4.071626, 1.143704], [4.127191, 1.836613, 1.810823], [5.77772, 6.983559, 2.620734], [4.117892, 4.818515, 3.476759], [5.77768, 2.578999, 3.927269], [4.153615, 0.296733, 4.733928], [5.693851, 2.924441, 15.149951], [4.038101, 0.554519, 15.19056], [5.754008, 5.698879, 13.828199], [4.069546, 3.420771, 13.027837], [5.712558, 1.151519, 12.613244], [4.071147, 6.351472, 11.695096], [5.725621, 4.150055, 10.894097], [4.065015, 1.866792, 10.304392], [5.71949, -0.334626, 9.503392], [4.078078, 4.865328, 8.585244], [5.72109, 2.596075, 8.170651], [4.036629, 0.317967, 7.370289], [5.752535, 5.462327, 6.007928], [4.096785, 3.092405, 6.048538], [8.942221, 5.720113, 16.46456], [7.318157, 3.437848, 17.27122], [8.977944, 1.198331, 17.72173], [7.318116, -0.966713, 18.577754], [8.968645, 4.180233, 19.387665], [7.320023, 1.94522, 20.054784], [8.973054, -0.242961, 20.779695], [7.427982, 6.259807, 0.418793], [9.081014, 4.071626, 1.143704], [7.432391, 1.836613, 1.810823], [9.08292, 6.983559, 2.620734], [7.423092, 4.818515, 3.476759], [9.08288, 2.578999, 3.927269], [7.458815, 0.296733, 4.733928], [8.999051, 2.924441, 15.149951], [7.343301, 0.554519, 15.19056], [9.059208, 5.698879, 13.828199], [7.374746, 3.420771, 13.027837], [9.017758, 1.151519, 12.613244], [7.376347, 6.351472, 11.695096], [9.030821, 4.150055, 10.894097], [7.370215, 1.866792, 10.304392], [9.02469, -0.334626, 9.503392], [7.383278, 4.865328, 8.585244], [9.02629, 2.596075, 8.170651], [7.341829, 0.317967, 7.370289], [9.057735, 5.462327, 6.007928], [7.401985, 3.092405, 6.048538]]}, "relaxed_by_dft_angstrom": {"symbols": ["Ta", "Ta", "Ta", "Ta", "Ta", "Ta", "Ta", "Ta", "Ta", "Ta", "Ta", "Ta", "Ta", "Ta", "Ta", "Ta", "Ta", "Ta", "Ta", "Ta", "Ta", "Ta", "Ta", "Ta", "Ta", "Ta", "Ta", "Ta", "Ta", "Ta", "Ta", "Ta", "Ta", "Ta", "Ta", "Ta", "Ta", "Ta", "Ta", "Ta", "Ta", "Ta", "Ta", "Ta", "Ta", "Ta", "Ta", "Ta", "Ta", "Ta", "Ta", "Ta", "Ta", "Ta", "Ta", "Ta", "Ta", "Ta", "Ta", "Ta", "Ta", "Ta", "Ta", "Ta", "Ta", "Ta", "Ta", "Ta", "Ta", "Ta", "Ta", "Ta", "Ta", "Ta", "Ta", "Ta", "Ta", "Ta", "Ta", "Ta", "Ta", "Ta", "Ta", "Ta"], "cell": [[9.9156, 0.0, 0.0], [0.0, 7.390652, 0.0], [-0.110173, -1.354953, 21.16825]], "positions": [[2.364726, 5.75536, 16.463257], [0.719216, 3.47511, 17.212908], [2.372584, 1.212873, 17.732911], [0.716067, -0.950375, 18.573926], [2.365039, 4.183487, 19.363281], [0.711628, 1.952813, 20.061091], [2.363083, -0.239271, 20.784407], [0.817154, 6.256117, 0.414081], [2.468608, 4.064034, 1.137398], [0.815198, 1.833359, 1.835207], [2.464169, 6.967221, 2.624562], [0.807653, 4.803973, 3.465577], [2.461021, 2.541736, 3.985581], [0.815511, 0.261486, 4.735232], [2.391079, 2.833322, 15.153283], [0.73687, 0.506057, 15.173899], [2.424393, 5.732761, 13.83112], [0.758031, 3.450797, 13.090516], [2.407962, 1.176406, 12.5863], [0.762352, 6.370511, 11.702015], [2.417459, 4.134384, 10.928939], [0.762777, 1.882463, 10.269549], [2.417885, -0.353665, 9.496474], [0.772275, 4.84044, 8.612188], [2.422205, 2.56605, 8.107973], [0.755844, 0.284086, 7.367368], [2.443366, 5.51079, 6.024589], [0.789157, 3.183525, 6.045205], [5.669926, 5.75536, 16.463257], [4.024416, 3.47511, 17.212908], [5.677784, 1.212873, 17.732911], [4.021267, -0.950375, 18.573926], [5.670239, 4.183487, 19.363281], [4.016828, 1.952813, 20.061091], [5.668283, -0.239271, 20.784407], [4.122354, 6.256117, 0.414081], [5.773808, 4.064034, 1.137398], [4.120398, 1.833359, 1.835207], [5.769369, 6.967221, 2.624562], [4.112853, 4.803973, 3.465577], [5.766221, 2.541736, 3.985581], [4.120711, 0.261486, 4.735232], [5.696279, 2.833322, 15.153283], [4.04207, 0.506057, 15.173899], [5.729593, 5.732761, 13.83112], [4.063231, 3.450797, 13.090516], [5.713162, 1.176406, 12.5863], [4.067552, 6.370511, 11.702015], [5.722659, 4.134384, 10.928939], [4.067977, 1.882463, 10.269549], [5.723085, -0.353665, 9.496474], [4.077475, 4.84044, 8.612188], [5.727405, 2.56605, 8.107973], [4.061044, 0.284086, 7.367368], [5.748566, 5.51079, 6.024589], [4.094357, 3.183525, 6.045205], [8.975126, 5.75536, 16.463257], [7.329616, 3.47511, 17.212908], [8.982984, 1.212873, 17.732911], [7.326467, -0.950375, 18.573926], [8.975439, 4.183487, 19.363281], [7.322028, 1.952813, 20.061091], [8.973483, -0.239271, 20.784407], [7.427554, 6.256117, 0.414081], [9.079008, 4.064034, 1.137398], [7.425598, 1.833359, 1.835207], [9.074569, 6.967221, 2.624562], [7.418053, 4.803973, 3.465577], [9.071421, 2.541736, 3.985581], [7.425911, 0.261486, 4.735232], [9.001479, 2.833322, 15.153283], [7.34727, 0.506057, 15.173899], [9.034793, 5.732761, 13.83112], [7.368431, 3.450797, 13.090516], [9.018362, 1.176406, 12.5863], [7.372752, 6.370511, 11.702015], [9.027859, 4.134384, 10.928939], [7.373177, 1.882463, 10.269549], [9.028285, -0.353665, 9.496474], [7.382675, 4.84044, 8.612188], [9.032605, 2.56605, 8.107973], [7.366244, 0.284086, 7.367368], [9.053766, 5.51079, 6.024589], [7.399557, 3.183525, 6.045205]]}}, {"cell": "Σ5(210) tilt boundary with one Ag", "site": "in place of one Ta, 0.0 Å from site 2, 12 neighbours at 2.75–3.24 Å and the next at 4.41", "energy_from_the_grain_eV": -0.411, "k_mesh": [3, 5, 2], "energy_eV": -832968.0474741012, "stress_GPa": [[1.0638, 0.0037, -0.2122], [0.0037, 1.1388, 0.3059], [-0.2122, 0.3059, 1.037]], "total_site_moment_bohr_magnetons": 0.0, "start_made_by": "relaxation in the learned potential PET-OMat", "start_angstrom": {"symbols": ["Ta", "Ta", "Ta", "Ta", "Ta", "Ta", "Ta", "Ta", "Ta", "Ta", "Ta", "Ta", "Ta", "Ta", "Ta", "Ta", "Ta", "Ta", "Ta", "Ta", "Ta", "Ta", "Ta", "Ta", "Ta", "Ta", "Ta", "Ag", "Ta", "Ta", "Ta", "Ta", "Ta", "Ta", "Ta", "Ta", "Ta", "Ta", "Ta", "Ta", "Ta", "Ta", "Ta", "Ta", "Ta", "Ta", "Ta", "Ta", "Ta", "Ta", "Ta", "Ta", "Ta", "Ta", "Ta", "Ta", "Ta", "Ta", "Ta", "Ta", "Ta", "Ta", "Ta", "Ta", "Ta", "Ta", "Ta", "Ta", "Ta", "Ta", "Ta", "Ta", "Ta", "Ta", "Ta", "Ta", "Ta", "Ta", "Ta", "Ta", "Ta", "Ta", "Ta", "Ta"], "cell": [[9.9156, 0.0, 0.0], [0.0, 7.390652, 0.0], [-0.110173, -1.354953, 21.16825]], "positions": [[2.347535, 5.748998, 16.463636], [0.713637, 3.467724, 17.219683], [2.367608, 1.204934, 17.740891], [0.708078, -0.960328, 18.58544], [2.355966, 4.175859, 19.373124], [0.703607, 1.946769, 20.070845], [2.35478, -0.247352, 20.788228], [0.807435, 6.253083, 0.420551], [2.456193, 4.055352, 1.16373], [0.802517, 1.828888, 1.855504], [2.451524, 6.96772, 2.642761], [0.799875, 4.823905, 3.462849], [2.450313, 2.533755, 3.965514], [0.789744, 0.265218, 4.727354], [2.396845, 2.831005, 15.158815], [0.740906, 0.502764, 15.176357], [2.45187, 5.72619, 13.830096], [0.773796, 3.434989, 13.092052], [2.422135, 1.157446, 12.596106], [0.778655, 6.354143, 11.693812], [2.431165, 4.106835, 10.919357], [0.781986, 1.858226, 10.258893], [2.434798, -0.3745, 9.468317], [0.783829, 4.845465, 8.634636], [2.439945, 2.551354, 8.136801], [0.795592, 0.290057, 7.370846], [2.473666, 5.666112, 6.066033], [0.793514, 3.310377, 6.048591], [5.654364, 5.746385, 16.464427], [4.018571, 3.467261, 17.219924], [5.673552, 1.205447, 17.740574], [4.012741, -0.958007, 18.578636], [5.66162, 4.175705, 19.372405], [4.005684, 1.946594, 20.070896], [5.658831, -0.245726, 20.79293], [4.110185, 6.247781, 0.425473], [5.764597, 4.05926, 1.139025], [4.122993, 1.828169, 1.84043], [5.757174, 6.957669, 2.628203], [4.093564, 4.795031, 3.479434], [5.754349, 2.5636, 4.035156], [4.101887, 0.308443, 4.732595], [5.701405, 2.826106, 15.159449], [4.044561, 0.498229, 15.188721], [5.758149, 5.722613, 13.830626], [4.077615, 3.43834, 13.092654], [5.725539, 1.156848, 12.590485], [4.082218, 6.346818, 11.688527], [5.738925, 4.106889, 10.940394], [4.101765, 1.854354, 10.276018], [5.741843, -0.37964, 9.484845], [4.080307, 4.815881, 8.620506], [5.747666, 2.581608, 8.068926], [4.109472, 0.336451, 7.367568], [5.751088, 5.514914, 6.056856], [4.029763, 3.25509, 6.052087], [8.960576, 5.74751, 16.463322], [7.324162, 3.46699, 17.219779], [8.979744, 1.204462, 17.740592], [7.319056, -0.958343, 18.578692], [8.966884, 4.175545, 19.373056], [7.317082, 1.946428, 20.071071], [8.963331, -0.247761, 20.788093], [7.420821, 6.247562, 0.425678], [9.072767, 4.055363, 1.16474], [7.398623, 1.827805, 1.841118], [9.063695, 6.967323, 2.64345], [7.423855, 4.793797, 3.479672], [9.059673, 2.531151, 3.965656], [7.385067, 0.311718, 4.732645], [9.005899, 2.829637, 15.158976], [7.351565, 0.497397, 15.187489], [9.064247, 5.724441, 13.830039], [7.38614, 3.437466, 13.092171], [9.029174, 1.156985, 12.59559], [7.390593, 6.346841, 11.688843], [9.047589, 4.106925, 10.919363], [7.376279, 1.854628, 10.276211], [9.048364, -0.374045, 9.468805], [7.404195, 4.816282, 8.621066], [9.053401, 2.552127, 8.138013], [7.400895, 0.333883, 7.367625], [9.026538, 5.667877, 6.066973], [7.471274, 3.256134, 6.051118]]}, "relaxed_by_dft_angstrom": {"symbols": ["Ta", "Ta", "Ta", "Ta", "Ta", "Ta", "Ta", "Ta", "Ta", "Ta", "Ta", "Ta", "Ta", "Ta", "Ta", "Ta", "Ta", "Ta", "Ta", "Ta", "Ta", "Ta", "Ta", "Ta", "Ta", "Ta", "Ta", "Ag", "Ta", "Ta", "Ta", "Ta", "Ta", "Ta", "Ta", "Ta", "Ta", "Ta", "Ta", "Ta", "Ta", "Ta", "Ta", "Ta", "Ta", "Ta", "Ta", "Ta", "Ta", "Ta", "Ta", "Ta", "Ta", "Ta", "Ta", "Ta", "Ta", "Ta", "Ta", "Ta", "Ta", "Ta", "Ta", "Ta", "Ta", "Ta", "Ta", "Ta", "Ta", "Ta", "Ta", "Ta", "Ta", "Ta", "Ta", "Ta", "Ta", "Ta", "Ta", "Ta", "Ta", "Ta", "Ta", "Ta"], "cell": [[9.9156, 0.0, 0.0], [0.0, 7.390652, 0.0], [-0.110173, -1.354953, 21.16825]], "positions": [[2.372398, 5.748897, 16.469975], [0.722858, 3.468767, 17.218782], [2.374541, 1.204041, 17.737313], [0.717755, -0.961845, 18.585247], [2.36492, 4.175002, 19.371936], [0.711929, 1.950569, 20.068972], [2.364052, -0.243668, 20.785214], [0.817434, 6.264916, 0.412569], [2.466317, 4.058244, 1.158488], [0.813889, 1.827351, 1.847693], [2.468992, 6.97597, 2.628654], [0.806646, 4.821224, 3.442899], [2.472637, 2.550511, 3.941153], [0.813293, 0.248971, 4.72805], [2.391884, 2.829844, 15.160293], [0.741477, 0.497618, 15.151232], [2.415171, 5.716145, 13.838031], [0.760079, 3.432403, 13.090466], [2.417993, 1.166136, 12.591195], [0.764866, 6.373627, 11.717587], [2.419676, 4.124868, 10.924723], [0.769804, 1.874323, 10.261012], [2.429772, -0.352702, 9.50657], [0.776808, 4.854671, 8.646548], [2.438072, 2.570156, 8.159475], [0.768972, 0.260183, 7.387607], [2.457174, 5.583041, 6.034371], [0.791474, 3.176479, 6.047942], [5.674448, 5.743642, 16.478237], [4.028564, 3.465198, 17.218834], [5.68015, 1.203879, 17.734708], [4.020724, -0.959809, 18.581299], [5.671564, 4.17777, 19.368005], [4.013458, 1.950582, 20.068914], [5.668349, -0.242132, 20.792666], [4.118388, 6.251748, 0.427492], [5.77305, 4.064366, 1.142014], [4.141562, 1.823119, 1.835131], [5.768373, 6.965129, 2.628439], [4.112222, 4.800912, 3.459293], [5.763382, 2.560468, 4.036363], [4.112498, 0.314481, 4.74723], [5.699271, 2.820338, 15.16179], [4.04476, 0.498297, 15.156372], [5.725137, 5.722358, 13.846527], [4.064853, 3.437131, 13.096693], [5.718253, 1.17047, 12.584566], [4.070661, 6.359807, 11.706984], [5.726369, 4.130119, 10.940951], [4.097729, 1.871431, 10.277733], [5.729774, -0.362635, 9.502524], [4.080264, 4.828214, 8.634014], [5.735533, 2.581022, 8.072971], [4.071601, 0.331677, 7.372786], [5.749503, 5.516746, 6.042516], [4.026203, 3.237504, 6.054857], [8.975875, 5.749008, 16.469541], [7.332651, 3.46515, 17.218637], [8.985815, 1.203855, 17.736964], [7.330521, -0.95981, 18.581403], [8.978021, 4.174635, 19.372072], [7.326515, 1.950215, 20.068421], [8.972987, -0.244058, 20.784752], [7.431049, 6.251229, 0.426685], [9.079964, 4.058329, 1.159523], [7.401972, 1.823181, 1.834294], [9.068455, 6.97679, 2.627509], [7.418147, 4.800268, 3.46013], [9.057553, 2.549456, 3.939168], [7.423667, 0.315358, 4.744496], [9.006975, 2.830298, 15.160018], [7.353762, 0.499108, 15.15646], [9.03451, 5.715162, 13.837848], [7.370711, 3.436506, 13.09602], [9.018727, 1.166008, 12.590478], [7.375516, 6.359973, 11.706309], [9.033075, 4.124882, 10.925578], [7.357173, 1.871377, 10.277053], [9.028756, -0.353379, 9.505408], [7.38742, 4.82881, 8.634858], [9.029689, 2.570691, 8.15755], [7.387735, 0.33077, 7.369938], [9.042153, 5.583795, 6.042672], [7.47251, 3.238048, 6.050745]]}}, {"cell": "Σ5(210) tilt boundary with one Ag", "site": "in place of one Ta, 0.1 Å from site 3, with like sites only 2.63 Å apart, 12 neighbours at 2.66–3.24 Å and the next at 4.30", "energy_from_the_grain_eV": -0.402, "k_mesh": [3, 5, 2], "energy_eV": -832968.0377576703, "stress_GPa": [[0.9634, 0.0001, -0.2233], [0.0001, 1.3931, 0.2716], [-0.2233, 0.2716, 0.9254]], "total_site_moment_bohr_magnetons": 0.0, "start_made_by": "relaxation in the learned potential PET-OMat", "start_angstrom": {"symbols": ["Ta", "Ta", "Ta", "Ta", "Ta", "Ta", "Ta", "Ta", "Ta", "Ta", "Ta", "Ta", "Ta", "Ta", "Ta", "Ta", "Ta", "Ta", "Ta", "Ta", "Ta", "Ta", "Ta", "Ta", "Ta", "Ta", "Ta", "Ta", "Ta", "Ta", "Ta", "Ta", "Ta", "Ta", "Ta", "Ta", "Ta", "Ta", "Ta", "Ta", "Ta", "Ta", "Ta", "Ta", "Ta", "Ta", "Ta", "Ta", "Ta", "Ta", "Ta", "Ta", "Ta", "Ta", "Ta", "Ta", "Ta", "Ta", "Ta", "Ta", "Ta", "Ta", "Ta", "Ta", "Ta", "Ta", "Ta", "Ta", "Ta", "Ag", "Ta", "Ta", "Ta", "Ta", "Ta", "Ta", "Ta", "Ta", "Ta", "Ta", "Ta", "Ta", "Ta", "Ta"], "cell": [[9.9156, 0.0, 0.0], [0.0, 7.390652, 0.0], [-0.110173, -1.354953, 21.16825]], "positions": [[2.349863, 5.758578, 16.462863], [0.712412, 3.478541, 17.212951], [2.367287, 1.218099, 17.740289], [0.705295, -0.941808, 18.576152], [2.354203, 4.185856, 19.364414], [0.699591, 1.957307, 20.071682], [2.350642, -0.227232, 20.786796], [0.820295, 6.254029, 0.399746], [2.455395, 4.063861, 1.152856], [0.801039, 1.842632, 1.854892], [2.447185, 6.970141, 2.649289], [0.789223, 4.825761, 3.482541], [2.442468, 2.494807, 4.01332], [0.693925, 0.209411, 4.751106], [2.397616, 2.832572, 15.158461], [0.740891, 0.504977, 15.188439], [2.455239, 5.732576, 13.83294], [0.776275, 3.444417, 13.094877], [2.424295, 1.165755, 12.594823], [0.777357, 6.361068, 11.69867], [2.43816, 4.119974, 10.942708], [0.786481, 1.865301, 10.276019], [2.442502, -0.36227, 9.506644], [0.794903, 4.828169, 8.635802], [2.448791, 2.570667, 8.107121], [0.827543, 0.287262, 7.385367], [2.444653, 5.533758, 6.023364], [0.779422, 3.184671, 6.046794], [5.654494, 5.758104, 16.461146], [4.019339, 3.478458, 17.213635], [5.67196, 1.21799, 17.742146], [4.013574, -0.941765, 18.576593], [5.659203, 4.184837, 19.358439], [4.007583, 1.957306, 20.071696], [5.656383, -0.23614, 20.799599], [4.093516, 6.254322, 0.400124], [5.763512, 4.079998, 1.175097], [4.098982, 1.842254, 1.855041], [5.720534, 6.975993, 2.534188], [4.108749, 4.826856, 3.481766], [5.75491, 2.556432, 3.992135], [4.154346, 0.211756, 4.750387], [5.704889, 2.83307, 15.156551], [4.046906, 0.505175, 15.189466], [5.761003, 5.732701, 13.830604], [4.08282, 3.445188, 13.094896], [5.732907, 1.167301, 12.591201], [4.092868, 6.361038, 11.698336], [5.743038, 4.116267, 10.935979], [4.093112, 1.865741, 10.275754], [5.75597, -0.366569, 9.470309], [4.087485, 4.828951, 8.635831], [5.754126, 2.554859, 8.106827], [4.09678, 0.290232, 7.382082], [5.728179, 5.5117, 6.179271], [4.111888, 3.186677, 6.045235], [8.960392, 5.758181, 16.461308], [7.323573, 3.477988, 17.217635], [8.978209, 1.218034, 17.741642], [7.317067, -0.942628, 18.572464], [8.965495, 4.185, 19.358133], [7.311464, 1.962481, 20.062142], [8.960885, -0.236425, 20.799203], [7.414997, 6.258742, 0.406043], [9.063582, 4.079596, 1.174977], [7.408823, 1.855498, 1.825218], [9.090175, 6.975259, 2.533423], [7.408802, 4.830888, 3.495378], [9.045776, 2.552874, 3.99538], [7.380898, 0.263359, 4.641267], [9.005155, 2.832616, 15.156241], [7.351461, 0.503858, 15.1933], [9.065433, 5.731842, 13.830953], [7.387248, 3.446472, 13.091], [9.030735, 1.167017, 12.591282], [7.392798, 6.358843, 11.689577], [9.048947, 4.116046, 10.936207], [7.39723, 1.857609, 10.26329], [9.042795, -0.366391, 9.471519], [7.399005, 4.856915, 8.629867], [9.058154, 2.554285, 8.106696], [7.42102, 0.344362, 7.302059], [9.075183, 5.511423, 6.176832], [7.402079, 3.261842, 6.080119]]}, "relaxed_by_dft_angstrom": {"symbols": ["Ta", "Ta", "Ta", "Ta", "Ta", "Ta", "Ta", "Ta", "Ta", "Ta", "Ta", "Ta", "Ta", "Ta", "Ta", "Ta", "Ta", "Ta", "Ta", "Ta", "Ta", "Ta", "Ta", "Ta", "Ta", "Ta", "Ta", "Ta", "Ta", "Ta", "Ta", "Ta", "Ta", "Ta", "Ta", "Ta", "Ta", "Ta", "Ta", "Ta", "Ta", "Ta", "Ta", "Ta", "Ta", "Ta", "Ta", "Ta", "Ta", "Ta", "Ta", "Ta", "Ta", "Ta", "Ta", "Ta", "Ta", "Ta", "Ta", "Ta", "Ta", "Ta", "Ta", "Ta", "Ta", "Ta", "Ta", "Ta", "Ta", "Ag", "Ta", "Ta", "Ta", "Ta", "Ta", "Ta", "Ta", "Ta", "Ta", "Ta", "Ta", "Ta", "Ta", "Ta"], "cell": [[9.9156, 0.0, 0.0], [0.0, 7.390652, 0.0], [-0.110173, -1.354953, 21.16825]], "positions": [[2.367555, 5.749018, 16.464649], [0.721038, 3.466459, 17.219109], [2.374563, 1.205153, 17.731861], [0.717437, -0.960603, 18.581464], [2.365444, 4.168216, 19.370871], [0.711337, 1.93987, 20.068505], [2.36238, -0.243701, 20.79415], [0.834524, 6.240295, 0.406553], [2.466982, 4.046132, 1.157238], [0.812809, 1.826138, 1.853719], [2.461214, 6.955067, 2.656433], [0.806308, 4.808519, 3.475863], [2.45627, 2.498631, 4.020724], [0.723535, 0.224475, 4.765567], [2.394134, 2.830666, 15.162375], [0.740399, 0.508015, 15.157669], [2.42073, 5.733596, 13.836833], [0.759198, 3.459586, 13.104648], [2.413615, 1.193231, 12.58681], [0.761345, 6.391081, 11.713295], [2.422055, 4.150569, 10.947778], [0.772142, 1.898635, 10.278364], [2.426605, -0.337191, 9.51565], [0.778568, 4.848996, 8.634069], [2.433193, 2.590522, 8.118833], [0.787926, 0.289861, 7.393855], [2.444053, 5.509735, 6.032099], [0.773316, 3.152246, 6.051965], [5.672758, 5.748953, 16.465993], [4.027963, 3.466668, 17.219427], [5.677652, 1.201847, 17.734609], [4.022409, -0.960507, 18.581548], [5.668317, 4.172995, 19.366792], [4.017168, 1.939908, 20.068798], [5.66494, -0.249432, 20.798162], [4.103628, 6.240588, 0.406951], [5.773277, 4.061328, 1.161138], [4.116986, 1.825959, 1.854183], [5.727867, 6.957573, 2.54015], [4.111514, 4.810487, 3.476719], [5.763686, 2.567415, 3.965166], [4.188965, 0.228764, 4.764129], [5.704745, 2.83619, 15.161864], [4.048222, 0.508195, 15.15823], [5.725019, 5.738939, 13.833103], [4.067511, 3.460104, 13.10471], [5.719848, 1.191405, 12.58695], [4.076205, 6.390833, 11.712766], [5.726883, 4.150966, 10.943186], [4.075812, 1.898843, 10.278642], [5.745005, -0.33203, 9.485378], [4.082203, 4.849323, 8.633993], [5.732975, 2.592722, 8.135089], [4.074881, 0.290263, 7.390129], [5.735288, 5.476346, 6.133611], [4.117184, 3.15257, 6.049777], [8.977347, 5.749037, 16.466203], [7.332415, 3.465214, 17.228833], [8.986437, 1.201812, 17.734545], [7.327396, -0.959004, 18.580743], [8.978502, 4.17331, 19.366136], [7.321844, 1.954437, 20.055765], [8.975879, -0.24941, 20.797545], [7.426469, 6.251207, 0.408172], [9.077335, 4.060231, 1.160197], [7.423602, 1.837415, 1.807035], [9.113629, 6.956132, 2.537959], [7.418414, 4.8133, 3.483727], [9.065303, 2.563982, 3.968054], [7.417109, 0.277489, 4.625242], [8.9989, 2.835724, 15.161363], [7.352085, 0.50429, 15.152985], [9.032505, 5.738063, 13.833752], [7.37118, 3.461836, 13.100667], [9.022851, 1.191596, 12.586551], [7.37677, 6.393033, 11.702412], [9.033202, 4.150944, 10.943269], [7.382245, 1.893778, 10.270587], [9.022035, -0.331586, 9.485386], [7.388013, 4.885763, 8.619826], [9.047403, 2.592173, 8.13458], [7.385565, 0.34948, 7.285554], [9.066382, 5.475601, 6.13028], [7.400983, 3.176923, 6.078902]]}}, {"cell": "Σ5(210) tilt boundary with one Ag", "site": "in place of one Ta, 0.1 Å from site 3, with like sites only 2.63 Å apart, 12 neighbours at 2.65–3.23 Å and the next at 4.30", "energy_from_the_grain_eV": -0.359, "k_mesh": [3, 5, 2], "energy_eV": -832967.9947570205, "stress_GPa": [[0.9764, -0.0051, -0.2185], [-0.0051, 1.3864, 0.3817], [-0.2185, 0.3817, 0.9114]], "total_site_moment_bohr_magnetons": 0.0, "start_made_by": "relaxation in the learned potential PET-OMat", "start_angstrom": {"symbols": ["Ta", "Ta", "Ta", "Ta", "Ta", "Ta", "Ta", "Ta", "Ta", "Ta", "Ta", "Ta", "Ta", "Ta", "Ta", "Ta", "Ta", "Ta", "Ta", "Ta", "Ta", "Ta", "Ta", "Ta", "Ta", "Ag", "Ta", "Ta", "Ta", "Ta", "Ta", "Ta", "Ta", "Ta", "Ta", "Ta", "Ta", "Ta", "Ta", "Ta", "Ta", "Ta", "Ta", "Ta", "Ta", "Ta", "Ta", "Ta", "Ta", "Ta", "Ta", "Ta", "Ta", "Ta", "Ta", "Ta", "Ta", "Ta", "Ta", "Ta", "Ta", "Ta", "Ta", "Ta", "Ta", "Ta", "Ta", "Ta", "Ta", "Ta", "Ta", "Ta", "Ta", "Ta", "Ta", "Ta", "Ta", "Ta", "Ta", "Ta", "Ta", "Ta", "Ta", "Ta"], "cell": [[9.9156, 0.0, 0.0], [0.0, 7.390652, 0.0], [-0.110173, -1.354953, 21.16825]], "positions": [[2.348247, 5.749655, 16.47347], [0.711134, 3.467896, 17.218189], [2.366466, 1.206008, 17.736084], [0.705649, -0.956788, 18.585026], [2.353446, 4.176472, 19.371155], [0.699657, 1.948188, 20.068138], [2.347529, -0.242328, 20.793329], [0.803026, 6.252349, 0.425253], [2.452727, 4.060557, 1.145698], [0.796715, 1.823391, 1.85279], [2.434112, 6.972874, 2.644056], [0.795766, 4.835765, 3.475049], [2.440568, 2.534465, 3.995742], [0.772126, 0.322374, 4.807823], [2.397616, 2.828652, 15.158266], [0.744187, 0.501852, 15.164482], [2.452186, 5.71812, 13.850914], [0.777361, 3.44615, 13.094278], [2.429052, 1.174224, 12.578163], [0.783852, 6.377462, 11.72098], [2.43872, 4.151238, 10.911134], [0.788925, 1.903132, 10.296986], [2.473402, -0.351258, 9.578386], [0.790906, 4.860236, 8.603297], [2.439278, 2.579654, 8.108925], [0.813675, 0.29112, 7.46158], [2.469039, 5.51694, 5.954739], [0.790643, 3.270732, 6.017235], [5.654157, 5.749521, 16.471379], [4.017037, 3.468414, 17.218475], [5.671864, 1.204484, 17.734778], [4.010672, -0.957723, 18.583367], [5.658026, 4.176954, 19.371036], [4.00392, 1.947369, 20.066457], [5.654634, -0.243585, 20.788592], [4.1032, 6.254061, 0.420162], [5.759651, 4.063685, 1.137985], [4.102578, 1.831922, 1.841443], [5.751171, 6.970318, 2.614967], [4.106507, 4.806055, 3.461551], [5.747034, 2.554847, 3.997544], [4.088914, 0.268949, 4.721073], [5.70127, 2.829308, 15.158773], [4.05064, 0.499372, 15.153538], [5.76008, 5.720198, 13.841874], [4.080996, 3.444282, 13.090199], [5.732134, 1.186303, 12.585605], [4.099539, 6.375865, 11.733016], [5.744837, 4.140048, 10.931873], [4.094642, 1.893037, 10.257558], [5.748652, -0.351439, 9.486332], [4.089694, 4.858773, 8.614928], [5.754187, 2.525033, 8.091245], [4.05058, 0.237749, 7.356894], [5.750131, 5.526094, 6.058335], [4.079519, 3.187579, 6.058667], [8.958101, 5.750014, 16.47444], [7.321285, 3.467788, 17.218589], [8.977514, 1.205789, 17.736166], [7.315903, -0.958015, 18.583886], [8.962833, 4.176381, 19.371406], [7.31096, 1.947384, 20.066843], [8.961923, -0.242428, 20.793442], [7.418675, 6.253986, 0.419986], [9.066347, 4.060842, 1.146167], [7.405973, 1.83176, 1.841424], [9.068821, 6.973374, 2.644739], [7.400911, 4.806362, 3.461731], [9.053256, 2.533893, 3.994955], [7.367579, 0.267388, 4.719352], [9.005336, 2.828497, 15.15838], [7.354626, 0.500167, 15.151339], [9.070383, 5.718089, 13.851419], [7.389021, 3.444065, 13.090444], [9.034244, 1.17417, 12.578252], [7.385555, 6.376066, 11.732423], [9.05104, 4.151102, 10.911156], [7.398652, 1.893004, 10.257293], [9.024327, -0.351672, 9.576831], [7.405585, 4.85866, 8.615339], [9.070323, 2.578067, 8.111009], [7.485663, 0.23828, 7.356764], [9.031313, 5.516495, 5.956097], [7.420997, 3.187109, 6.059763]]}, "relaxed_by_dft_angstrom": {"symbols": ["Ta", "Ta", "Ta", "Ta", "Ta", "Ta", "Ta", "Ta", "Ta", "Ta", "Ta", "Ta", "Ta", "Ta", "Ta", "Ta", "Ta", "Ta", "Ta", "Ta", "Ta", "Ta", "Ta", "Ta", "Ta", "Ag", "Ta", "Ta", "Ta", "Ta", "Ta", "Ta", "Ta", "Ta", "Ta", "Ta", "Ta", "Ta", "Ta", "Ta", "Ta", "Ta", "Ta", "Ta", "Ta", "Ta", "Ta", "Ta", "Ta", "Ta", "Ta", "Ta", "Ta", "Ta", "Ta", "Ta", "Ta", "Ta", "Ta", "Ta", "Ta", "Ta", "Ta", "Ta", "Ta", "Ta", "Ta", "Ta", "Ta", "Ta", "Ta", "Ta", "Ta", "Ta", "Ta", "Ta", "Ta", "Ta", "Ta", "Ta", "Ta", "Ta", "Ta", "Ta"], "cell": [[9.9156, 0.0, 0.0], [0.0, 7.390652, 0.0], [-0.110173, -1.354953, 21.16825]], "positions": [[2.363232, 5.771052, 16.486945], [0.722038, 3.487333, 17.207763], [2.374315, 1.224772, 17.732242], [0.71669, -0.940596, 18.591087], [2.364625, 4.192727, 19.368425], [0.711111, 1.968819, 20.060588], [2.359896, -0.221169, 20.790888], [0.815965, 6.280745, 0.427327], [2.46607, 4.087467, 1.143455], [0.811675, 1.849036, 1.837553], [2.447396, 6.998739, 2.647217], [0.805876, 4.85385, 3.474212], [2.462306, 2.570011, 3.964718], [0.807525, 0.329125, 4.837362], [2.403131, 2.813707, 15.15865], [0.742665, 0.490849, 15.128151], [2.433491, 5.687343, 13.862682], [0.761225, 3.425345, 13.109708], [2.416558, 1.152044, 12.568602], [0.766422, 6.354106, 11.735708], [2.417629, 4.124973, 10.930614], [0.771366, 1.875975, 10.301982], [2.467205, -0.374511, 9.590772], [0.77584, 4.84439, 8.60735], [2.432022, 2.591657, 8.134425], [0.777067, 0.293555, 7.491676], [2.457497, 5.472049, 5.96264], [0.792203, 3.159796, 6.0199], [5.672639, 5.778273, 16.478186], [4.026528, 3.491801, 17.21435], [5.67953, 1.225146, 17.730058], [4.023699, -0.939441, 18.588547], [5.67067, 4.194093, 19.366018], [4.015236, 1.968383, 20.060373], [5.667105, -0.21826, 20.789821], [4.114088, 6.277957, 0.417376], [5.772103, 4.08655, 1.138921], [4.118252, 1.852125, 1.832061], [5.766057, 6.988499, 2.616202], [4.111727, 4.822161, 3.464873], [5.761234, 2.569218, 3.984218], [4.11872, 0.272582, 4.726348], [5.698255, 2.836942, 15.155531], [4.050982, 0.498488, 15.130995], [5.726887, 5.696644, 13.844145], [4.06735, 3.411114, 13.085255], [5.71977, 1.161161, 12.575694], [4.081951, 6.350278, 11.732182], [5.728087, 4.117099, 10.925197], [4.075568, 1.872149, 10.255664], [5.732035, -0.375344, 9.477281], [4.078536, 4.840567, 8.624608], [5.738279, 2.521497, 8.083492], [4.001554, 0.245786, 7.352045], [5.750343, 5.509884, 6.070074], [4.077414, 3.152893, 6.051502], [8.982423, 5.772095, 16.487723], [7.332498, 3.491921, 17.212848], [8.984199, 1.224974, 17.731996], [7.324989, -0.939441, 18.589072], [8.975818, 4.192816, 19.368111], [7.322485, 1.96843, 20.060128], [8.974488, -0.22085, 20.790722], [7.433498, 6.278079, 0.416886], [9.077538, 4.087676, 1.143442], [7.421345, 1.851949, 1.832048], [9.086682, 6.999393, 2.647664], [7.415722, 4.82214, 3.464605], [9.060809, 2.569072, 3.964584], [7.40284, 0.272065, 4.722536], [8.997264, 2.813684, 15.158491], [7.349547, 0.499144, 15.128331], [9.021903, 5.687855, 13.863355], [7.370128, 3.411748, 13.08648], [9.0216, 1.152351, 12.569478], [7.366523, 6.350241, 11.733123], [9.037014, 4.124304, 10.931659], [7.383563, 1.872536, 10.256658], [8.993403, -0.375208, 9.592237], [7.392832, 4.838759, 8.625164], [9.044503, 2.586527, 8.132793], [7.470857, 0.241843, 7.350664], [9.045261, 5.473323, 5.963619], [7.422054, 3.15436, 6.050371]]}}], "run_times": ["r²SCAN equation of state in the DFT code (1 atoms): 13 s on 16 vCPUs (Intel Xeon).", "vibrations with the learned potential PET-OMat (128 atoms): 99 s on 16 vCPUs (AMD EPYC).", "search for sites, and vibrations, with the learned potential PET-OMat, 4 runs (80 to 128 atoms): 78 to 217 s each on 16 vCPUs (AMD EPYC, Intel Xeon).", "r²SCAN relaxation, 13 runs (80 to 128 atoms): 41 to 770 s each on 16 vCPUs (AMD EPYC, Intel Xeon).", "search for the boundary's structure with the learned potential PET-OMat, 3 runs (80 to 108 atoms): 35 to 61 s each on 16 vCPUs (AMD EPYC)."]}